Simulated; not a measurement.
{"material": "Sr in Mo at 800 K", "family": "solutes at the grain boundaries of liners, plugs and other chip metals", "design": {"metal": "Mo", "solute": "Sr", "kelvin": 800}, "subject": "A solute's segregation to high-angle grain boundaries of a metal", "method": "The DFT code: r²SCAN with PAW at 420 eV and Gaussian smearing of 0.2 eV, extrapolated to none, with spin where the host is Co, and a starting spin on solutes that may keep one. One solute lies in a crystal of 96 to 128 atoms, or at one of three high-angle boundaries in a periodic bicrystal of 80 to 112. The learned potential PET-OMat (or PET-MAD, for Ti, and for O and F in Co, Mo and W) picks up to four sites at each, and DFT relaxes them. The boundaries' widths, the harmonic vibrations and the thermal expansion come from such a potential. White and Coghlan's isotherm combines the sites. Each energy is corrected, from DFT's stress, for the strain that the cell would release if the grain could swell or the boundary widen. The boundary's stiffness is the potential's.", "check_against_measurements": {"summary": "No usable free energy of one solute was found measured in any of these metals, so the checks are on others. On fourteen pairs in Cu, Ni, Al, Pt and Nb, the change between two solutes was 0.28 eV off, against 0.46 for predicting no change, and on ten in Fe it was 0.55 against 0.35, mostly since P and S were 1.1 and 0.7 eV too strong, with nearly every large change in the right direction. The measured values were about 0.6 of ours, so the error grows with the strength. Four pairs in hcp metals were checked, which is too few for a verdict. Ca and Y in Mg (−0.37 and −0.25 eV) were near the −0.32 and −0.27 that we derived from single boundaries' profiles (Mouhib 2024, whose own value from the peak is about −0.16, and Robson 2016). Co and Cr in Zr were too strong by 1.2 and 0.5 eV, against tracer diffusion's −0.07 and 0 (Corvalán Moya 2007), and the cause is unchecked. In an as-grown Ru film, which needn't be at equilibrium, one impurity that segregates in our calculation wasn't enriched at the boundaries (Wang and co-workers). Nothing checks the deepest site or the added volume, and the clean boundaries' energies, which the reports print, failed a check against hot metals, by threefold in W and Mo.", "properties": {"free energy of segregation to the boundaries": {"bar": "unchecked", "least_change_taken_as_resolved": "0.7 eV"}}, "failed": {"a clean boundary's energy": "an error in a change of 0.60 in the logarithm, against a bar of 0.30 and 0.50 for predicting no change"}}, "limits": "Three ordered boundaries stand for a polycrystal's. The sites fill independently, so solutes neither attract nor repel one another, beyond their own images 5 to 10 Å away. Whether the solute would dissolve or precipitate isn't tested. A site is set aside if the boundary rebuilds around it and stays so without the solute. In the small cell one grain can slide about 1 Å towards a solute. Such sites are kept, and their number is rough. A solute with no preference comes out near −0.05 eV, since the sites that are counted can make several monolayers. The boundaries in Ti, hcp Co and Au include twins or other boundaries of low energy, since some that are more general rebuild in the potential. r²SCAN in the DFT code gives hcp Co a fault of −75 mJ/m², against a measured 27 (Korner 1983), and magnetises Pd, which is held nonmagnetic here. The causes are unchecked. A solute with spin starts from one state in each cell, and no lower one is sought. In test cells of non-magnetic metals, of which only Cu's had a grain boundary, other starts lowered none by more than 0.13 eV, except Co in Au (0.7 eV). At the twist boundaries of Ti and hcp Co, the k-mesh lacks some of the cell's symmetry along its long axis, which the DFT code may warn of. The effect wasn't measured.", "values": [{"property": "volume that one dissolved atom adds", "value": 9.227, "unit": "Å³"}, {"property": "free energy of segregation to the boundaries", "value": -2.243, "unit": "eV"}, {"property": "segregation energy at the deepest site that was calculated", "value": -2.639, "unit": "eV"}], "free_energy_of_segregation_eV_by_kelvin": {"400": -2.298, "500": -2.276, "600": -2.262, "700": -2.251, "800": -2.243, "900": -2.238}, "report": "Mo is bcc here, with a = 3.151 Å and a bulk modulus of 271 GPa.\nIn the grain, Sr (in place of one Mo, 14 neighbours at 2.83–3.20 Å and the next at 4.47) changes the volume by +9.23 Å³, or +59% of one Mo atom's. The learned potential PET-OMat relaxed that cell, and r²SCAN relaxed it further.\nThe energy to move one Sr from the grain to each site, without vibrations, so that a negative one attracts it. The learned potential PET-OMat picked and first relaxed these sites, and r²SCAN in the DFT code relaxed them further wherever its forces asked for that. A site's number names a place in that clean boundary, and is the same for every solute in this metal. Its count can take in other sites that are nearly alike.\n  Σ3(111) tilt, clean 2.05 J/m² at 0 K:\n    -2.09 eV, counted as 5.8 sites/nm² (in place of one Mo, 0.0 Å from site 3, 14 neighbours at 2.93–3.35 Å and the next at 4.46)\n    -2.02 eV, counted as 11.6 sites/nm² (in place of one Mo, 0.5 Å from site 2, 17 neighbours at 2.77–3.71 Å and the next at 4.48)\n  Σ5(310) tilt, clean 1.83 J/m² at 0 K:\n    -1.67 eV, counted as 6.4 sites/nm² (in place of one Mo, 0.2 Å from site 1, 14 neighbours at 2.75–3.40 Å and the next at 4.04)\n    -1.21 eV, counted as 12.7 sites/nm² (in place of one Mo, 0.3 Å from site 2, with like sites only 2.54 Å apart, 13 neighbours at 2.55–3.35 Å and the next at 3.65)\n  Σ5(210) tilt, clean 2.24 J/m² at 0 K:\n    -2.64 eV, counted as 4.5 sites/nm² (in place of one Mo, 0.3 Å from site 2, 16 neighbours at 2.97–3.62 Å and the next at 4.60)\n    -2.59 eV, counted as 4.5 sites/nm² (in place of one Mo, 0.2 Å from site 3, 12 neighbours at 2.59–3.46 Å and the next at 3.67)\n    -2.42 eV, counted as 4.5 sites/nm² (in place of one Mo, 0.3 Å from site 4, 12 neighbours at 2.57–3.47 Å and the next at 3.72)\nTo the three boundaries together, at 800 K and a quarter of a monolayer, the free energy of segregation is -2.24 eV. It would be -2.35 without the vibrations and thermal expansion, which are the learned potential's, on the structures that it relaxed.", "cells": [{"cell": "clean grain", "k_mesh": [6, 6, 6], "energy_eV": -635852.1504372944, "stress_GPa": [[0.0661, 0.0, -0.0], [0.0, 0.0661, 0.0], [-0.0, 0.0, 0.0661]], "total_site_moment_bohr_magnetons": 0.0, "start_made_by": "the ideal lattice", "start_angstrom": {"symbols": ["Mo", "Mo", "Mo", "Mo", "Mo", "Mo", "Mo", "Mo", "Mo", "Mo", "Mo", "Mo", "Mo", "Mo", "Mo", "Mo", "Mo", "Mo", "Mo", "Mo", "Mo", "Mo", "Mo", "Mo", "Mo", "Mo", "Mo", "Mo", "Mo", "Mo", "Mo", "Mo", "Mo", "Mo", "Mo", "Mo", "Mo", "Mo", "Mo", "Mo", "Mo", "Mo", "Mo", "Mo", "Mo", "Mo", "Mo", "Mo", "Mo", "Mo", "Mo", "Mo", "Mo", "Mo", "Mo", "Mo", "Mo", "Mo", "Mo", "Mo", "Mo", "Mo", "Mo", "Mo", "Mo", "Mo", "Mo", "Mo", "Mo", "Mo", "Mo", "Mo", "Mo", "Mo", "Mo", "Mo", "Mo", "Mo", "Mo", "Mo", "Mo", "Mo", "Mo", "Mo", "Mo", "Mo", "Mo", "Mo", "Mo", "Mo", "Mo", "Mo", "Mo", "Mo", "Mo", "Mo", "Mo", "Mo", "Mo", "Mo", "Mo", "Mo", "Mo", "Mo", "Mo", "Mo", "Mo", "Mo", "Mo", "Mo", "Mo", "Mo", "Mo", "Mo", "Mo", "Mo", "Mo", "Mo", "Mo", "Mo", "Mo", "Mo", "Mo", "Mo", "Mo", "Mo", "Mo", "Mo"], "cell": [[12.6044, 0.0, 0.0], [0.0, 12.6044, 0.0], [0.0, 0.0, 12.6044]], "positions": [[0.0, 0.0, 0.0], [1.57555, 1.57555, 1.57555], [0.0, 0.0, 3.1511], [1.57555, 1.57555, 4.72665], [0.0, 0.0, 6.3022], [1.57555, 1.57555, 7.87775], [0.0, 0.0, 9.4533], [1.57555, 1.57555, 11.02885], [0.0, 3.1511, 0.0], [1.57555, 4.72665, 1.57555], [0.0, 3.1511, 3.1511], [1.57555, 4.72665, 4.72665], [0.0, 3.1511, 6.3022], [1.57555, 4.72665, 7.87775], [0.0, 3.1511, 9.4533], [1.57555, 4.72665, 11.02885], [0.0, 6.3022, 0.0], [1.57555, 7.87775, 1.57555], [0.0, 6.3022, 3.1511], [1.57555, 7.87775, 4.72665], [0.0, 6.3022, 6.3022], [1.57555, 7.87775, 7.87775], [0.0, 6.3022, 9.4533], [1.57555, 7.87775, 11.02885], [0.0, 9.4533, 0.0], [1.57555, 11.02885, 1.57555], [0.0, 9.4533, 3.1511], [1.57555, 11.02885, 4.72665], [0.0, 9.4533, 6.3022], [1.57555, 11.02885, 7.87775], [0.0, 9.4533, 9.4533], [1.57555, 11.02885, 11.02885], [3.1511, 0.0, 0.0], [4.72665, 1.57555, 1.57555], [3.1511, 0.0, 3.1511], [4.72665, 1.57555, 4.72665], [3.1511, 0.0, 6.3022], [4.72665, 1.57555, 7.87775], [3.1511, 0.0, 9.4533], [4.72665, 1.57555, 11.02885], [3.1511, 3.1511, 0.0], [4.72665, 4.72665, 1.57555], [3.1511, 3.1511, 3.1511], [4.72665, 4.72665, 4.72665], [3.1511, 3.1511, 6.3022], [4.72665, 4.72665, 7.87775], [3.1511, 3.1511, 9.4533], [4.72665, 4.72665, 11.02885], [3.1511, 6.3022, 0.0], [4.72665, 7.87775, 1.57555], [3.1511, 6.3022, 3.1511], [4.72665, 7.87775, 4.72665], [3.1511, 6.3022, 6.3022], [4.72665, 7.87775, 7.87775], [3.1511, 6.3022, 9.4533], [4.72665, 7.87775, 11.02885], [3.1511, 9.4533, 0.0], [4.72665, 11.02885, 1.57555], [3.1511, 9.4533, 3.1511], [4.72665, 11.02885, 4.72665], [3.1511, 9.4533, 6.3022], [4.72665, 11.02885, 7.87775], [3.1511, 9.4533, 9.4533], [4.72665, 11.02885, 11.02885], [6.3022, 0.0, 0.0], [7.87775, 1.57555, 1.57555], [6.3022, 0.0, 3.1511], [7.87775, 1.57555, 4.72665], [6.3022, 0.0, 6.3022], [7.87775, 1.57555, 7.87775], [6.3022, 0.0, 9.4533], [7.87775, 1.57555, 11.02885], [6.3022, 3.1511, 0.0], [7.87775, 4.72665, 1.57555], [6.3022, 3.1511, 3.1511], [7.87775, 4.72665, 4.72665], [6.3022, 3.1511, 6.3022], [7.87775, 4.72665, 7.87775], [6.3022, 3.1511, 9.4533], [7.87775, 4.72665, 11.02885], [6.3022, 6.3022, 0.0], [7.87775, 7.87775, 1.57555], [6.3022, 6.3022, 3.1511], [7.87775, 7.87775, 4.72665], [6.3022, 6.3022, 6.3022], [7.87775, 7.87775, 7.87775], [6.3022, 6.3022, 9.4533], [7.87775, 7.87775, 11.02885], [6.3022, 9.4533, 0.0], [7.87775, 11.02885, 1.57555], [6.3022, 9.4533, 3.1511], [7.87775, 11.02885, 4.72665], [6.3022, 9.4533, 6.3022], [7.87775, 11.02885, 7.87775], [6.3022, 9.4533, 9.4533], [7.87775, 11.02885, 11.02885], [9.4533, 0.0, 0.0], [11.02885, 1.57555, 1.57555], [9.4533, 0.0, 3.1511], [11.02885, 1.57555, 4.72665], [9.4533, 0.0, 6.3022], [11.02885, 1.57555, 7.87775], [9.4533, 0.0, 9.4533], [11.02885, 1.57555, 11.02885], [9.4533, 3.1511, 0.0], [11.02885, 4.72665, 1.57555], [9.4533, 3.1511, 3.1511], [11.02885, 4.72665, 4.72665], [9.4533, 3.1511, 6.3022], [11.02885, 4.72665, 7.87775], [9.4533, 3.1511, 9.4533], [11.02885, 4.72665, 11.02885], [9.4533, 6.3022, 0.0], [11.02885, 7.87775, 1.57555], [9.4533, 6.3022, 3.1511], [11.02885, 7.87775, 4.72665], [9.4533, 6.3022, 6.3022], [11.02885, 7.87775, 7.87775], [9.4533, 6.3022, 9.4533], [11.02885, 7.87775, 11.02885], [9.4533, 9.4533, 0.0], [11.02885, 11.02885, 1.57555], [9.4533, 9.4533, 3.1511], [11.02885, 11.02885, 4.72665], [9.4533, 9.4533, 6.3022], [11.02885, 11.02885, 7.87775], [9.4533, 9.4533, 9.4533], [11.02885, 11.02885, 11.02885]]}, "relaxed_by_dft_angstrom": {"symbols": ["Mo", "Mo", "Mo", "Mo", "Mo", "Mo", "Mo", "Mo", "Mo", "Mo", "Mo", "Mo", "Mo", "Mo", "Mo", "Mo", "Mo", "Mo", "Mo", "Mo", "Mo", "Mo", "Mo", "Mo", "Mo", "Mo", "Mo", "Mo", "Mo", "Mo", "Mo", "Mo", "Mo", "Mo", "Mo", "Mo", "Mo", "Mo", "Mo", "Mo", "Mo", "Mo", "Mo", "Mo", "Mo", "Mo", "Mo", "Mo", "Mo", "Mo", "Mo", "Mo", "Mo", "Mo", "Mo", "Mo", "Mo", "Mo", "Mo", "Mo", "Mo", "Mo", "Mo", "Mo", "Mo", "Mo", "Mo", "Mo", "Mo", "Mo", "Mo", "Mo", "Mo", "Mo", "Mo", "Mo", "Mo", "Mo", "Mo", "Mo", "Mo", "Mo", "Mo", "Mo", "Mo", "Mo", "Mo", "Mo", "Mo", "Mo", "Mo", "Mo", "Mo", "Mo", "Mo", "Mo", "Mo", "Mo", "Mo", "Mo", "Mo", "Mo", "Mo", "Mo", "Mo", "Mo", "Mo", "Mo", "Mo", "Mo", "Mo", "Mo", "Mo", "Mo", "Mo", "Mo", "Mo", "Mo", "Mo", "Mo", "Mo", "Mo", "Mo", "Mo", "Mo", "Mo", "Mo", "Mo"], "cell": [[12.6044, 0.0, 0.0], [0.0, 12.6044, 0.0], [0.0, 0.0, 12.6044]], "positions": [[0.0, 0.0, 0.0], [1.57555, 1.57555, 1.57555], [0.0, 0.0, 3.1511], [1.57555, 1.57555, 4.72665], [0.0, 0.0, 6.3022], [1.57555, 1.57555, 7.87775], [0.0, 0.0, 9.4533], [1.57555, 1.57555, 11.02885], [0.0, 3.1511, 0.0], [1.57555, 4.72665, 1.57555], [0.0, 3.1511, 3.1511], [1.57555, 4.72665, 4.72665], [0.0, 3.1511, 6.3022], [1.57555, 4.72665, 7.87775], [0.0, 3.1511, 9.4533], [1.57555, 4.72665, 11.02885], [0.0, 6.3022, 0.0], [1.57555, 7.87775, 1.57555], [0.0, 6.3022, 3.1511], [1.57555, 7.87775, 4.72665], [0.0, 6.3022, 6.3022], [1.57555, 7.87775, 7.87775], [0.0, 6.3022, 9.4533], [1.57555, 7.87775, 11.02885], [0.0, 9.4533, 0.0], [1.57555, 11.02885, 1.57555], [0.0, 9.4533, 3.1511], [1.57555, 11.02885, 4.72665], [0.0, 9.4533, 6.3022], [1.57555, 11.02885, 7.87775], [0.0, 9.4533, 9.4533], [1.57555, 11.02885, 11.02885], [3.1511, 0.0, 0.0], [4.72665, 1.57555, 1.57555], [3.1511, 0.0, 3.1511], [4.72665, 1.57555, 4.72665], [3.1511, 0.0, 6.3022], [4.72665, 1.57555, 7.87775], [3.1511, 0.0, 9.4533], [4.72665, 1.57555, 11.02885], [3.1511, 3.1511, 0.0], [4.72665, 4.72665, 1.57555], [3.1511, 3.1511, 3.1511], [4.72665, 4.72665, 4.72665], [3.1511, 3.1511, 6.3022], [4.72665, 4.72665, 7.87775], [3.1511, 3.1511, 9.4533], [4.72665, 4.72665, 11.02885], [3.1511, 6.3022, 0.0], [4.72665, 7.87775, 1.57555], [3.1511, 6.3022, 3.1511], [4.72665, 7.87775, 4.72665], [3.1511, 6.3022, 6.3022], [4.72665, 7.87775, 7.87775], [3.1511, 6.3022, 9.4533], [4.72665, 7.87775, 11.02885], [3.1511, 9.4533, 0.0], [4.72665, 11.02885, 1.57555], [3.1511, 9.4533, 3.1511], [4.72665, 11.02885, 4.72665], [3.1511, 9.4533, 6.3022], [4.72665, 11.02885, 7.87775], [3.1511, 9.4533, 9.4533], [4.72665, 11.02885, 11.02885], [6.3022, 0.0, 0.0], [7.87775, 1.57555, 1.57555], [6.3022, 0.0, 3.1511], [7.87775, 1.57555, 4.72665], [6.3022, 0.0, 6.3022], [7.87775, 1.57555, 7.87775], [6.3022, 0.0, 9.4533], [7.87775, 1.57555, 11.02885], [6.3022, 3.1511, 0.0], [7.87775, 4.72665, 1.57555], [6.3022, 3.1511, 3.1511], [7.87775, 4.72665, 4.72665], [6.3022, 3.1511, 6.3022], [7.87775, 4.72665, 7.87775], [6.3022, 3.1511, 9.4533], [7.87775, 4.72665, 11.02885], [6.3022, 6.3022, 0.0], [7.87775, 7.87775, 1.57555], [6.3022, 6.3022, 3.1511], [7.87775, 7.87775, 4.72665], [6.3022, 6.3022, 6.3022], [7.87775, 7.87775, 7.87775], [6.3022, 6.3022, 9.4533], [7.87775, 7.87775, 11.02885], [6.3022, 9.4533, 0.0], [7.87775, 11.02885, 1.57555], [6.3022, 9.4533, 3.1511], [7.87775, 11.02885, 4.72665], [6.3022, 9.4533, 6.3022], [7.87775, 11.02885, 7.87775], [6.3022, 9.4533, 9.4533], [7.87775, 11.02885, 11.02885], [9.4533, 0.0, 0.0], [11.02885, 1.57555, 1.57555], [9.4533, 0.0, 3.1511], [11.02885, 1.57555, 4.72665], [9.4533, 0.0, 6.3022], [11.02885, 1.57555, 7.87775], [9.4533, 0.0, 9.4533], [11.02885, 1.57555, 11.02885], [9.4533, 3.1511, 0.0], [11.02885, 4.72665, 1.57555], [9.4533, 3.1511, 3.1511], [11.02885, 4.72665, 4.72665], [9.4533, 3.1511, 6.3022], [11.02885, 4.72665, 7.87775], [9.4533, 3.1511, 9.4533], [11.02885, 4.72665, 11.02885], [9.4533, 6.3022, 0.0], [11.02885, 7.87775, 1.57555], [9.4533, 6.3022, 3.1511], [11.02885, 7.87775, 4.72665], [9.4533, 6.3022, 6.3022], [11.02885, 7.87775, 7.87775], [9.4533, 6.3022, 9.4533], [11.02885, 7.87775, 11.02885], [9.4533, 9.4533, 0.0], [11.02885, 11.02885, 1.57555], [9.4533, 9.4533, 3.1511], [11.02885, 11.02885, 4.72665], [9.4533, 9.4533, 6.3022], [11.02885, 11.02885, 7.87775], [9.4533, 9.4533, 9.4533], [11.02885, 11.02885, 11.02885]]}}, {"cell": "grain with one Sr", "site": "in place of one Mo, 14 neighbours at 2.83–3.20 Å and the next at 4.47", "energy_from_the_grain_eV": 0.0, "k_mesh": [6, 6, 6], "energy_eV": -634434.7798736129, "stress_GPa": [[-1.1817, -0.0, -0.0], [-0.0, -1.1817, -0.0], [-0.0, -0.0, -1.1817]], "total_site_moment_bohr_magnetons": 0.0, "start_made_by": "relaxation in the learned potential PET-OMat", "start_angstrom": {"symbols": ["Sr", "Mo", "Mo", "Mo", "Mo", "Mo", "Mo", "Mo", "Mo", "Mo", "Mo", "Mo", "Mo", "Mo", "Mo", "Mo", "Mo", "Mo", "Mo", "Mo", "Mo", "Mo", "Mo", "Mo", "Mo", "Mo", "Mo", "Mo", "Mo", "Mo", "Mo", "Mo", "Mo", "Mo", "Mo", "Mo", "Mo", "Mo", "Mo", "Mo", "Mo", "Mo", "Mo", "Mo", "Mo", "Mo", "Mo", "Mo", "Mo", "Mo", "Mo", "Mo", "Mo", "Mo", "Mo", "Mo", "Mo", "Mo", "Mo", "Mo", "Mo", "Mo", "Mo", "Mo", "Mo", "Mo", "Mo", "Mo", "Mo", "Mo", "Mo", "Mo", "Mo", "Mo", "Mo", "Mo", "Mo", "Mo", "Mo", "Mo", "Mo", "Mo", "Mo", "Mo", "Mo", "Mo", "Mo", "Mo", "Mo", "Mo", "Mo", "Mo", "Mo", "Mo", "Mo", "Mo", "Mo", "Mo", "Mo", "Mo", "Mo", "Mo", "Mo", "Mo", "Mo", "Mo", "Mo", "Mo", "Mo", "Mo", "Mo", "Mo", "Mo", "Mo", "Mo", "Mo", "Mo", "Mo", "Mo", "Mo", "Mo", "Mo", "Mo", "Mo", "Mo", "Mo", "Mo", "Mo"], "cell": [[12.6044, 0.0, 0.0], [0.0, 12.6044, 0.0], [0.0, 0.0, 12.6044]], "positions": [[0.000457, 0.001355, 0.004553], [1.636924, 1.637822, 1.641019], [0.000457, 0.001355, 3.211364], [1.578623, 1.579521, 4.749452], [0.000457, 0.001355, 6.306753], [1.578623, 1.579521, 7.864053], [0.000457, 0.001355, 9.402141], [1.636924, 1.637822, 10.972486], [0.000457, 3.208167, 0.004553], [1.578623, 4.746255, 1.582719], [0.000457, 3.163735, 3.166933], [1.577417, 4.729474, 4.732672], [0.000457, 3.154914, 6.306753], [1.577417, 4.729474, 7.880834], [0.000457, 3.163735, 9.446573], [1.578623, 4.746255, 11.030787], [0.000457, 6.303555, 0.004553], [1.578623, 7.860856, 1.582719], [0.000457, 6.303555, 3.158112], [1.577417, 7.877637, 4.732672], [0.000457, 6.303555, 6.306753], [1.577417, 7.877637, 7.880834], [0.000457, 6.303555, 9.455394], [1.578623, 7.860856, 11.030787], [0.000457, 9.398944, 0.004553], [1.636924, 10.969289, 1.641019], [0.000457, 9.443376, 3.166933], [1.578623, 11.02759, 4.749452], [0.000457, 9.452197, 6.306753], [1.578623, 11.02759, 7.864053], [0.000457, 9.443376, 9.446573], [1.636924, 10.969289, 10.972486], [3.207269, 0.001355, 0.004553], [4.745357, 1.579521, 1.582719], [3.162837, 0.001355, 3.166933], [4.728576, 1.578315, 4.732672], [3.154016, 0.001355, 6.306753], [4.728576, 1.578315, 7.880834], [3.162837, 0.001355, 9.446573], [4.745357, 1.579521, 11.030787], [3.162837, 3.163735, 0.004553], [4.728576, 4.729474, 1.581513], [3.147999, 3.148897, 3.152094], [4.730459, 4.731357, 4.734555], [3.154747, 3.155645, 6.306753], [4.730459, 4.731357, 7.878951], [3.147999, 3.148897, 9.461411], [4.728576, 4.729474, 11.031993], [3.154016, 6.303555, 0.004553], [4.728576, 7.877637, 1.581513], [3.154747, 6.303555, 3.158842], [4.730459, 7.875754, 4.734555], [3.153443, 6.303555, 6.306753], [4.730459, 7.875754, 7.878951], [3.154747, 6.303555, 9.454663], [4.728576, 7.877637, 11.031993], [3.162837, 9.443376, 0.004553], [4.745357, 11.02759, 1.582719], [3.147999, 9.458214, 3.152094], [4.728576, 11.028796, 4.732672], [3.154747, 9.451466, 6.306753], [4.728576, 11.028796, 7.880834], [3.147999, 9.458214, 9.461411], [4.745357, 11.02759, 11.030787], [6.302657, 0.001355, 0.004553], [7.859958, 1.579521, 1.582719], [6.302657, 0.001355, 3.158112], [7.876738, 1.578315, 4.732672], [6.302657, 0.001355, 6.306753], [7.876738, 1.578315, 7.880834], [6.302657, 0.001355, 9.455394], [7.859958, 1.579521, 11.030787], [6.302657, 3.154914, 0.004553], [7.876738, 4.729474, 1.581513], [6.302657, 3.155645, 3.158842], [7.874855, 4.731357, 4.734555], [6.302657, 3.154341, 6.306753], [7.874855, 4.731357, 7.878951], [6.302657, 3.155645, 9.454663], [7.876738, 4.729474, 11.031993], [6.302657, 6.303555, 0.004553], [7.876738, 7.877637, 1.581513], [6.302657, 6.303555, 3.157539], [7.874855, 7.875754, 4.734555], [6.302657, 6.303555, 6.306753], [7.874855, 7.875754, 7.878951], [6.302657, 6.303555, 9.455967], [7.876738, 7.877637, 11.031993], [6.302657, 9.452197, 0.004553], [7.859958, 11.02759, 1.582719], [6.302657, 9.451466, 3.158842], [7.876738, 11.028796, 4.732672], [6.302657, 9.45277, 6.306753], [7.876738, 11.028796, 7.880834], [6.302657, 9.451466, 9.454663], [7.859958, 11.02759, 11.030787], [9.398046, 0.001355, 0.004553], [10.968391, 1.637822, 1.641019], [9.442477, 0.001355, 3.166933], [11.026691, 1.579521, 4.749452], [9.451298, 0.001355, 6.306753], [11.026691, 1.579521, 7.864053], [9.442477, 0.001355, 9.446573], [10.968391, 1.637822, 10.972486], [9.442477, 3.163735, 0.004553], [11.026691, 4.746255, 1.582719], [9.457316, 3.148897, 3.152094], [11.027897, 4.729474, 4.732672], [9.450568, 3.155645, 6.306753], [11.027897, 4.729474, 7.880834], [9.457316, 3.148897, 9.461411], [11.026691, 4.746255, 11.030787], [9.451298, 6.303555, 0.004553], [11.026691, 7.860856, 1.582719], [9.450568, 6.303555, 3.158842], [11.027897, 7.877637, 4.732672], [9.451871, 6.303555, 6.306753], [11.027897, 7.877637, 7.880834], [9.450568, 6.303555, 9.454663], [11.026691, 7.860856, 11.030787], [9.442477, 9.443376, 0.004553], [10.968391, 10.969289, 1.641019], [9.457316, 9.458214, 3.152094], [11.026691, 11.02759, 4.749452], [9.450568, 9.451466, 6.306753], [11.026691, 11.02759, 7.864053], [9.457316, 9.458214, 9.461411], [10.968391, 10.969289, 10.972486]]}, "relaxed_by_dft_angstrom": {"symbols": ["Sr", "Mo", "Mo", "Mo", "Mo", "Mo", "Mo", "Mo", "Mo", "Mo", "Mo", "Mo", "Mo", "Mo", "Mo", "Mo", "Mo", "Mo", "Mo", "Mo", "Mo", "Mo", "Mo", "Mo", "Mo", "Mo", "Mo", "Mo", "Mo", "Mo", "Mo", "Mo", "Mo", "Mo", "Mo", "Mo", "Mo", "Mo", "Mo", "Mo", "Mo", "Mo", "Mo", "Mo", "Mo", "Mo", "Mo", "Mo", "Mo", "Mo", "Mo", "Mo", "Mo", "Mo", "Mo", "Mo", "Mo", "Mo", "Mo", "Mo", "Mo", "Mo", "Mo", "Mo", "Mo", "Mo", "Mo", "Mo", "Mo", "Mo", "Mo", "Mo", "Mo", "Mo", "Mo", "Mo", "Mo", "Mo", "Mo", "Mo", "Mo", "Mo", "Mo", "Mo", "Mo", "Mo", "Mo", "Mo", "Mo", "Mo", "Mo", "Mo", "Mo", "Mo", "Mo", "Mo", "Mo", "Mo", "Mo", "Mo", "Mo", "Mo", "Mo", "Mo", "Mo", "Mo", "Mo", "Mo", "Mo", "Mo", "Mo", "Mo", "Mo", "Mo", "Mo", "Mo", "Mo", "Mo", "Mo", "Mo", "Mo", "Mo", "Mo", "Mo", "Mo", "Mo", "Mo", "Mo"], "cell": [[12.6044, 0.0, 0.0], [0.0, 12.6044, 0.0], [0.0, 0.0, 12.6044]], "positions": [[0.000457, 0.001355, 0.004553], [1.632796, 1.633694, 1.636891], [0.000457, 0.001355, 3.208949], [1.578106, 1.579005, 4.748136], [0.000457, 0.001355, 6.306753], [1.578106, 1.579005, 7.86537], [0.000457, 0.001355, 9.404557], [1.632796, 1.633694, 10.976614], [0.000457, 3.205751, 0.004553], [1.578106, 4.744939, 1.582202], [0.000457, 3.163131, 3.166328], [1.575595, 4.728707, 4.731905], [0.000457, 3.156598, 6.306753], [1.575595, 4.728707, 7.881601], [0.000457, 3.163131, 9.447178], [1.578106, 4.744939, 11.031304], [0.000457, 6.303555, 0.004553], [1.578106, 7.862172, 1.582202], [0.000457, 6.303555, 3.159796], [1.575595, 7.878404, 4.731905], [0.000457, 6.303555, 6.306753], [1.575595, 7.878404, 7.881601], [0.000457, 6.303555, 9.45371], [1.578106, 7.862172, 11.031304], [0.000457, 9.40136, 0.004553], [1.632796, 10.973417, 1.636891], [0.000457, 9.44398, 3.166328], [1.578106, 11.028106, 4.748136], [0.000457, 9.450512, 6.306753], [1.578106, 11.028106, 7.86537], [0.000457, 9.44398, 9.447178], [1.632796, 10.973417, 10.976614], [3.204853, 0.001355, 0.004553], [4.74404, 1.579005, 1.582202], [3.162232, 0.001355, 3.166328], [4.727809, 1.576494, 4.731905], [3.1557, 0.001355, 6.306753], [4.727809, 1.576494, 7.881601], [3.162232, 0.001355, 9.447178], [4.74404, 1.579005, 11.031304], [3.162232, 3.163131, 0.004553], [4.727809, 4.728707, 1.579691], [3.146323, 3.147221, 3.150419], [4.73056, 4.731458, 4.734655], [3.154661, 3.155559, 6.306753], [4.73056, 4.731458, 7.87885], [3.146323, 3.147221, 9.463087], [4.727809, 4.728707, 11.033815], [3.1557, 6.303555, 0.004553], [4.727809, 7.878404, 1.579691], [3.154661, 6.303555, 3.158757], [4.73056, 7.875653, 4.734655], [3.157385, 6.303555, 6.306753], [4.73056, 7.875653, 7.87885], [3.154661, 6.303555, 9.454749], [4.727809, 7.878404, 11.033815], [3.162232, 9.44398, 0.004553], [4.74404, 11.028106, 1.582202], [3.146323, 9.45989, 3.150419], [4.727809, 11.030617, 4.731905], [3.154661, 9.451551, 6.306753], [4.727809, 11.030617, 7.881601], [3.146323, 9.45989, 9.463087], [4.74404, 11.028106, 11.031304], [6.302657, 0.001355, 0.004553], [7.861274, 1.579005, 1.582202], [6.302657, 0.001355, 3.159796], [7.877505, 1.576494, 4.731905], [6.302657, 0.001355, 6.306753], [7.877505, 1.576494, 7.881601], [6.302657, 0.001355, 9.45371], [7.861274, 1.579005, 11.031304], [6.302657, 3.156598, 0.004553], [7.877505, 4.728707, 1.579691], [6.302657, 3.155559, 3.158757], [7.874755, 4.731458, 4.734655], [6.302657, 3.158283, 6.306753], [7.874755, 4.731458, 7.87885], [6.302657, 3.155559, 9.454749], [7.877505, 4.728707, 11.033815], [6.302657, 6.303555, 0.004553], [7.877505, 7.878404, 1.579691], [6.302657, 6.303555, 3.161481], [7.874755, 7.875653, 4.734655], [6.302657, 6.303555, 6.306753], [7.874755, 7.875653, 7.87885], [6.302657, 6.303555, 9.452025], [7.877505, 7.878404, 11.033815], [6.302657, 9.450512, 0.004553], [7.861274, 11.028106, 1.582202], [6.302657, 9.451551, 3.158757], [7.877505, 11.030617, 4.731905], [6.302657, 9.448827, 6.306753], [7.877505, 11.030617, 7.881601], [6.302657, 9.451551, 9.454749], [7.861274, 11.028106, 11.031304], [9.400461, 0.001355, 0.004553], [10.972519, 1.633694, 1.636891], [9.443082, 0.001355, 3.166328], [11.027208, 1.579005, 4.748136], [9.449614, 0.001355, 6.306753], [11.027208, 1.579005, 7.86537], [9.443082, 0.001355, 9.447178], [10.972519, 1.633694, 10.976614], [9.443082, 3.163131, 0.004553], [11.027208, 4.744939, 1.582202], [9.458991, 3.147221, 3.150419], [11.029719, 4.728707, 4.731905], [9.450653, 3.155559, 6.306753], [11.029719, 4.728707, 7.881601], [9.458991, 3.147221, 9.463087], [11.027208, 4.744939, 11.031304], [9.449614, 6.303555, 0.004553], [11.027208, 7.862172, 1.582202], [9.450653, 6.303555, 3.158757], [11.029719, 7.878404, 4.731905], [9.447929, 6.303555, 6.306753], [11.029719, 7.878404, 7.881601], [9.450653, 6.303555, 9.454749], [11.027208, 7.862172, 11.031304], [9.443082, 9.44398, 0.004553], [10.972519, 10.973417, 1.636891], [9.458991, 9.45989, 3.150419], [11.027208, 11.028106, 4.748136], [9.450653, 9.451551, 6.306753], [11.027208, 11.028106, 7.86537], [9.458991, 9.45989, 9.463087], [10.972519, 10.973417, 10.976614]]}}, {"cell": "clean Σ3(111) tilt boundary", "k_mesh": [5, 5, 2], "energy_eV": -476871.49597638065, "stress_GPa": [[2.1327, -0.0106, -0.0031], [-0.0106, 2.119, -0.0477], [-0.0031, -0.0477, 0.9486]], "total_site_moment_bohr_magnetons": 0.0, "start_made_by": "relaxation in the learned potential PET-OMat", "start_angstrom": {"symbols": ["Mo", "Mo", "Mo", "Mo", "Mo", "Mo", "Mo", "Mo", "Mo", "Mo", "Mo", "Mo", "Mo", "Mo", "Mo", "Mo", "Mo", "Mo", "Mo", "Mo", "Mo", "Mo", "Mo", "Mo", "Mo", "Mo", "Mo", "Mo", "Mo", "Mo", "Mo", "Mo", "Mo", "Mo", "Mo", "Mo", "Mo", "Mo", "Mo", "Mo", "Mo", "Mo", "Mo", "Mo", "Mo", "Mo", "Mo", "Mo", "Mo", "Mo", "Mo", "Mo", "Mo", "Mo", "Mo", "Mo", "Mo", "Mo", "Mo", "Mo", "Mo", "Mo", "Mo", "Mo", "Mo", "Mo", "Mo", "Mo", "Mo", "Mo", "Mo", "Mo", "Mo", "Mo", "Mo", "Mo", "Mo", "Mo", "Mo", "Mo", "Mo", "Mo", "Mo", "Mo", "Mo", "Mo", "Mo", "Mo", "Mo", "Mo", "Mo", "Mo", "Mo", "Mo", "Mo", "Mo"], "cell": [[8.912657, 0.0, 0.0], [4.456328, 7.718587, 0.0], [-1.931076, 0.771859, 22.430559]], "positions": [[-0.902626, 1.562331, 17.290466], [1.399694, 2.72393, 18.512611], [3.628939, 4.012371, 19.229863], [-0.82497, 1.433999, 20.139424], [1.400977, 2.724007, 21.103054], [3.631038, 4.007791, 21.969558], [1.105023, 0.664023, 0.485486], [3.335085, 1.947806, 1.35199], [5.561031, 3.237814, 2.315621], [1.107122, 0.659443, 3.225182], [3.336367, 1.947883, 3.942433], [5.638687, 3.109482, 5.164578], [1.254547, 2.976905, 16.066221], [5.712955, 8.122096, 15.34456], [3.481143, 1.694458, 14.435229], [1.254851, 2.977047, 13.47698], [5.709964, 8.125701, 12.613772], [3.482292, 1.692371, 11.679407], [1.25377, 2.979443, 10.775637], [1.254262, 0.405406, 9.841272], [3.48121, 1.694767, 8.978065], [1.254918, 2.977355, 8.019815], [1.25127, 0.409011, 7.110484], [3.481514, 1.694908, 6.388823], [1.325538, 5.421625, 17.290466], [3.627858, 6.583223, 18.512611], [5.857103, 7.871664, 19.229863], [1.403195, 5.293293, 20.139424], [3.629141, 6.5833, 21.103054], [5.859202, 7.867084, 21.969558], [3.333187, 4.523316, 0.485486], [5.563249, 5.8071, 1.35199], [7.789195, 7.097108, 2.315621], [3.335286, 4.518736, 3.225182], [5.564531, 5.807177, 3.942433], [7.866851, 6.968776, 5.164578], [3.482712, 6.836199, 16.066221], [3.484791, 4.262803, 15.34456], [5.709307, 5.553752, 14.435229], [3.483015, 6.83634, 13.47698], [3.4818, 4.266408, 12.613772], [5.710456, 5.551664, 11.679407], [3.481934, 6.838736, 10.775637], [3.482426, 4.264699, 9.841272], [5.709375, 5.55406, 8.978065], [3.483082, 6.836649, 8.019815], [3.479435, 4.268304, 7.110484], [5.709678, 5.554202, 6.388823], [3.553702, 1.562331, 17.290466], [5.856023, 2.72393, 18.512611], [8.085267, 4.012371, 19.229863], [3.631359, 1.433999, 20.139424], [5.857305, 2.724007, 21.103054], [8.087367, 4.007791, 21.969558], [5.561351, 0.664023, 0.485486], [7.791413, 1.947806, 1.35199], [10.017359, 3.237814, 2.315621], [5.56345, 0.659443, 3.225182], [7.792695, 1.947883, 3.942433], [10.095016, 3.109482, 5.164578], [5.710876, 2.976905, 16.066221], [10.169283, 8.122096, 15.34456], [7.937472, 1.694458, 14.435229], [5.711179, 2.977047, 13.47698], [10.166292, 8.125701, 12.613772], [7.93862, 1.692371, 11.679407], [5.710098, 2.979443, 10.775637], [5.71059, 0.405406, 9.841272], [7.937539, 1.694767, 8.978065], [5.711246, 2.977355, 8.019815], [5.707599, 0.409011, 7.110484], [7.937842, 1.694908, 6.388823], [5.781867, 5.421625, 17.290466], [8.084187, 6.583223, 18.512611], [10.313432, 7.871664, 19.229863], [5.859523, 5.293293, 20.139424], [8.085469, 6.5833, 21.103054], [10.315531, 7.867084, 21.969558], [7.789516, 4.523316, 0.485486], [10.019577, 5.8071, 1.35199], [12.245523, 7.097108, 2.315621], [7.791615, 4.518736, 3.225182], [10.020859, 5.807177, 3.942433], [12.32318, 6.968776, 5.164578], [7.93904, 6.836199, 16.066221], [7.941119, 4.262803, 15.34456], [10.165636, 5.553752, 14.435229], [7.939343, 6.83634, 13.47698], [7.938128, 4.266408, 12.613772], [10.166784, 5.551664, 11.679407], [7.938262, 6.838736, 10.775637], [7.938754, 4.264699, 9.841272], [10.165703, 5.55406, 8.978065], [7.93941, 6.836649, 8.019815], [7.935763, 4.268304, 7.110484], [10.166006, 5.554202, 6.388823]]}, "relaxed_by_dft_angstrom": {"symbols": ["Mo", "Mo", "Mo", "Mo", "Mo", "Mo", "Mo", "Mo", "Mo", "Mo", "Mo", "Mo", "Mo", "Mo", "Mo", "Mo", "Mo", "Mo", "Mo", "Mo", "Mo", "Mo", "Mo", "Mo", "Mo", "Mo", "Mo", "Mo", "Mo", "Mo", "Mo", "Mo", "Mo", "Mo", "Mo", "Mo", "Mo", "Mo", "Mo", "Mo", "Mo", "Mo", "Mo", "Mo", "Mo", "Mo", "Mo", "Mo", "Mo", "Mo", "Mo", "Mo", "Mo", "Mo", "Mo", "Mo", "Mo", "Mo", "Mo", "Mo", "Mo", "Mo", "Mo", "Mo", "Mo", "Mo", "Mo", "Mo", "Mo", "Mo", "Mo", "Mo", "Mo", "Mo", "Mo", "Mo", "Mo", "Mo", "Mo", "Mo", "Mo", "Mo", "Mo", "Mo", "Mo", "Mo", "Mo", "Mo", "Mo", "Mo", "Mo", "Mo", "Mo", "Mo", "Mo", "Mo"], "cell": [[8.912657, 0.0, 0.0], [4.456328, 7.718587, 0.0], [-1.931076, 0.771859, 22.430559]], "positions": [[-0.900266, 1.562659, 17.299248], [1.403379, 2.722577, 18.505559], [3.626514, 4.017454, 19.21225], [-0.82319, 1.432791, 20.157596], [1.39836, 2.728034, 21.085466], [3.630454, 4.008203, 21.99138], [1.105607, 0.66361, 0.463664], [3.337702, 1.943779, 1.369579], [5.559251, 3.239023, 2.297448], [1.109548, 0.654359, 3.242795], [3.332682, 1.949237, 3.949485], [5.636327, 3.109155, 5.155797], [1.253321, 2.978602, 16.075356], [5.714002, 8.118224, 15.353528], [3.479322, 1.69687, 14.428457], [1.25583, 2.973703, 13.498294], [5.709014, 8.126909, 12.601157], [3.481327, 1.693572, 11.690782], [1.254734, 2.978241, 10.764262], [1.255211, 0.404198, 9.853887], [3.480231, 1.69811, 8.95675], [1.256739, 2.974943, 8.026587], [1.250223, 0.412883, 7.101516], [3.48274, 1.693211, 6.379689], [1.327898, 5.421952, 17.299248], [3.631543, 6.58187, 18.505559], [5.854678, 7.876748, 19.21225], [1.404974, 5.292084, 20.157596], [3.626524, 6.587328, 21.085466], [5.858618, 7.867497, 21.99138], [3.333771, 4.522904, 0.463664], [5.565866, 5.803073, 1.369579], [7.787415, 7.098316, 2.297448], [3.337712, 4.513653, 3.242795], [5.560846, 5.80853, 3.949485], [7.864491, 6.968448, 5.155797], [3.481485, 6.837896, 16.075356], [3.485838, 4.258931, 15.353528], [5.707486, 5.556164, 14.428457], [3.483994, 6.832996, 13.498294], [3.48085, 4.267615, 12.601157], [5.709491, 5.552866, 11.690782], [3.482898, 6.837535, 10.764262], [3.483375, 4.263492, 9.853887], [5.708395, 5.557404, 8.95675], [3.484903, 6.834237, 8.026587], [3.478387, 4.272176, 7.101516], [5.710904, 5.552505, 6.379689], [3.556062, 1.562659, 17.299248], [5.859707, 2.722577, 18.505559], [8.082842, 4.017454, 19.21225], [3.633139, 1.432791, 20.157596], [5.854688, 2.728034, 21.085466], [8.086783, 4.008203, 21.99138], [5.561936, 0.66361, 0.463664], [7.79403, 1.943779, 1.369579], [10.01558, 3.239023, 2.297448], [5.565876, 0.654359, 3.242795], [7.789011, 1.949237, 3.949485], [10.092656, 3.109155, 5.155797], [5.70965, 2.978602, 16.075356], [10.17033, 8.118224, 15.353528], [7.935651, 1.69687, 14.428457], [5.712159, 2.973703, 13.498294], [10.165342, 8.126909, 12.601157], [7.937656, 1.693572, 11.690782], [5.711063, 2.978241, 10.764262], [5.71154, 0.404198, 9.853887], [7.936559, 1.69811, 8.95675], [5.713068, 2.974943, 8.026587], [5.706552, 0.412883, 7.101516], [7.939069, 1.693211, 6.379689], [5.784226, 5.421952, 17.299248], [8.087871, 6.58187, 18.505559], [10.311006, 7.876748, 19.21225], [5.861303, 5.292084, 20.157596], [8.082852, 6.587328, 21.085466], [10.314947, 7.867497, 21.99138], [7.7901, 4.522904, 0.463664], [10.022194, 5.803073, 1.369579], [12.243744, 7.098316, 2.297448], [7.79404, 4.513653, 3.242795], [10.017175, 5.80853, 3.949485], [12.32082, 6.968448, 5.155797], [7.937814, 6.837896, 16.075356], [7.942166, 4.258931, 15.353528], [10.163815, 5.556164, 14.428457], [7.940323, 6.832996, 13.498294], [7.937178, 4.267615, 12.601157], [10.16582, 5.552866, 11.690782], [7.939227, 6.837535, 10.764262], [7.939704, 4.263492, 9.853887], [10.164723, 5.557404, 8.95675], [7.941232, 6.834237, 8.026587], [7.934716, 4.272176, 7.101516], [10.167233, 5.552505, 6.379689]]}}, {"cell": "Σ3(111) tilt boundary with one Sr", "site": "in place of one Mo, 0.0 Å from site 3, 14 neighbours at 2.93–3.35 Å and the next at 4.46", "energy_from_the_grain_eV": -2.092, "k_mesh": [5, 5, 2], "energy_eV": -475456.13932889554, "stress_GPa": [[0.2508, 0.0002, 0.1716], [0.0002, 0.2453, -0.3155], [0.1716, -0.3155, -1.886]], "total_site_moment_bohr_magnetons": 0.0, "start_made_by": "relaxation in the learned potential PET-OMat", "start_angstrom": {"symbols": ["Mo", "Mo", "Mo", "Mo", "Mo", "Mo", "Mo", "Mo", "Mo", "Mo", "Mo", "Mo", "Mo", "Mo", "Mo", "Mo", "Mo", "Mo", "Mo", "Mo", "Mo", "Mo", "Mo", "Mo", "Mo", "Mo", "Mo", "Mo", "Mo", "Mo", "Mo", "Mo", "Mo", "Mo", "Mo", "Mo", "Mo", "Mo", "Mo", "Mo", "Mo", "Mo", "Mo", "Mo", "Mo", "Mo", "Mo", "Mo", "Sr", "Mo", "Mo", "Mo", "Mo", "Mo", "Mo", "Mo", "Mo", "Mo", "Mo", "Mo", "Mo", "Mo", "Mo", "Mo", "Mo", "Mo", "Mo", "Mo", "Mo", "Mo", "Mo", "Mo", "Mo", "Mo", "Mo", "Mo", "Mo", "Mo", "Mo", "Mo", "Mo", "Mo", "Mo", "Mo", "Mo", "Mo", "Mo", "Mo", "Mo", "Mo", "Mo", "Mo", "Mo", "Mo", "Mo", "Mo"], "cell": [[8.912657, 0.0, 0.0], [4.456328, 7.718587, 0.0], [-1.931076, 0.771859, 22.430559]], "positions": [[-0.900092, 1.523597, 17.300697], [1.280611, 2.83564, 18.575825], [3.601095, 4.104037, 19.302444], [-0.852409, 1.461406, 20.230155], [1.358645, 2.790015, 21.129962], [3.605139, 4.068363, 22.049139], [1.081336, 0.711399, 0.5073], [3.313539, 1.993399, 1.406212], [5.536946, 3.281484, 2.329316], [1.088906, 0.698507, 3.279988], [3.311013, 1.996416, 3.971732], [5.635055, 3.117322, 5.16604], [1.191081, 2.986687, 16.052765], [5.713702, 8.064852, 15.278812], [3.503958, 1.656695, 14.304222], [1.265565, 2.942395, 13.468693], [5.727128, 8.083441, 12.555361], [3.503655, 1.656169, 11.678034], [1.275279, 2.942518, 10.738663], [1.280159, 0.371762, 9.833649], [3.499769, 1.665979, 8.938463], [1.275644, 2.94347, 8.013931], [1.266892, 0.384906, 7.087013], [3.50142, 1.664505, 6.382245], [1.367836, 5.452436, 17.301716], [3.601657, 6.645762, 18.525154], [5.805492, 7.916, 19.299852], [1.400537, 5.365509, 20.229595], [3.600194, 6.640955, 21.128674], [5.826714, 7.916756, 22.049448], [3.312221, 4.575296, 0.507629], [5.542654, 5.852472, 1.409075], [7.769832, 7.1488, 2.329532], [3.317251, 4.558953, 3.279249], [5.540654, 5.854822, 3.97162], [7.862603, 6.974402, 5.166753], [3.511751, 6.789154, 16.069426], [3.509638, 4.242548, 15.282565], [5.708361, 5.526069, 14.366553], [3.508534, 6.792512, 13.464927], [3.50484, 4.234782, 12.555297], [5.729626, 5.516378, 11.658148], [3.504777, 6.801164, 10.73278], [3.504405, 4.224037, 9.833973], [5.727719, 5.524768, 8.940467], [3.504164, 6.80233, 8.014061], [3.495311, 4.244401, 7.086396], [5.7289, 5.524918, 6.380547], [3.557502, 1.571454, 17.300497], [5.924509, 2.834225, 18.557032], [8.052339, 4.077873, 19.229901], [3.607878, 1.487137, 20.293758], [5.843239, 2.789449, 21.128275], [8.06154, 4.061006, 22.034919], [5.537669, 0.714439, 0.487146], [7.771566, 1.993319, 1.404324], [9.992913, 3.287294, 2.330265], [5.544901, 0.698682, 3.28801], [7.77039, 1.996066, 3.970913], [10.091406, 3.11651, 5.166042], [5.831828, 2.991266, 16.033605], [10.223538, 8.062529, 15.273508], [7.963514, 1.62369, 14.367655], [5.750002, 2.942316, 13.465479], [10.195613, 8.083495, 12.555077], [7.960886, 1.652401, 11.657951], [5.73444, 2.942556, 10.737902], [5.728616, 0.371983, 9.833414], [7.956669, 1.66547, 8.940802], [5.733129, 2.94349, 8.014198], [5.724291, 0.384625, 7.086862], [7.957154, 1.664994, 6.379938], [5.744795, 5.452305, 17.304669], [8.05947, 6.538928, 18.540987], [10.303559, 7.91906, 19.294596], [5.808831, 5.364174, 20.230988], [8.057125, 6.623553, 21.125806], [10.295762, 7.916461, 22.04896], [7.763341, 4.575358, 0.508039], [9.998945, 5.851436, 1.4034], [12.216637, 7.149138, 2.329267], [7.773031, 4.558592, 3.278755], [9.997232, 5.853526, 3.970934], [12.320065, 6.975262, 5.166457], [7.964144, 6.681059, 16.017181], [7.970286, 4.213014, 15.341265], [10.216334, 5.524774, 14.367141], [7.964402, 6.777661, 13.463306], [7.961501, 4.227321, 12.568271], [10.19148, 5.516164, 11.657939], [7.961236, 6.799684, 10.736678], [7.960817, 4.228535, 9.832286], [10.185017, 5.52467, 8.940586], [7.960666, 6.801328, 8.0144], [7.951785, 4.244024, 7.087492], [10.18553, 5.5247, 6.379954]]}, "relaxed_by_dft_angstrom": {"symbols": ["Mo", "Mo", "Mo", "Mo", "Mo", "Mo", "Mo", "Mo", "Mo", "Mo", "Mo", "Mo", "Mo", "Mo", "Mo", "Mo", "Mo", "Mo", "Mo", "Mo", "Mo", "Mo", "Mo", "Mo", "Mo", "Mo", "Mo", "Mo", "Mo", "Mo", "Mo", "Mo", "Mo", "Mo", "Mo", "Mo", "Mo", "Mo", "Mo", "Mo", "Mo", "Mo", "Mo", "Mo", "Mo", "Mo", "Mo", "Mo", "Sr", "Mo", "Mo", "Mo", "Mo", "Mo", "Mo", "Mo", "Mo", "Mo", "Mo", "Mo", "Mo", "Mo", "Mo", "Mo", "Mo", "Mo", "Mo", "Mo", "Mo", "Mo", "Mo", "Mo", "Mo", "Mo", "Mo", "Mo", "Mo", "Mo", "Mo", "Mo", "Mo", "Mo", "Mo", "Mo", "Mo", "Mo", "Mo", "Mo", "Mo", "Mo", "Mo", "Mo", "Mo", "Mo", "Mo", "Mo"], "cell": [[8.912657, 0.0, 0.0], [4.456328, 7.718587, 0.0], [-1.931076, 0.771859, 22.430559]], "positions": [[-0.901887, 1.50958, 17.296067], [1.260729, 2.857347, 18.596474], [3.59787, 4.103216, 19.329733], [-0.858667, 1.463608, 20.240695], [1.35519, 2.796091, 21.151412], [3.600191, 4.074997, 22.054961], [1.076407, 0.719652, 0.526489], [3.312126, 1.99909, 1.418033], [5.533512, 3.285294, 2.339272], [1.083782, 0.703255, 3.298106], [3.30482, 2.004373, 3.976795], [5.634407, 3.120841, 5.16645], [1.179746, 2.981297, 16.04308], [5.717483, 8.06083, 15.261511], [3.50863, 1.648211, 14.316325], [1.26899, 2.938351, 13.451536], [5.733519, 8.077108, 12.547397], [3.508477, 1.64953, 11.668903], [1.279145, 2.936854, 10.72914], [1.286982, 0.367661, 9.826497], [3.502497, 1.661433, 8.927642], [1.2784, 2.938315, 8.002857], [1.2682, 0.379015, 7.066339], [3.507442, 1.658703, 6.377252], [1.378809, 5.460406, 17.303921], [3.594926, 6.651565, 18.532688], [5.804442, 7.92101, 19.324603], [1.397864, 5.37895, 20.242116], [3.598107, 6.648222, 21.145165], [5.823438, 7.926762, 22.054474], [3.308453, 4.586931, 0.526636], [5.539486, 5.859155, 1.415517], [7.769264, 7.158552, 2.340993], [3.312098, 4.563966, 3.297058], [5.538544, 5.859078, 3.975468], [7.860476, 6.974521, 5.168706], [3.514229, 6.782754, 16.062694], [3.51214, 4.237379, 15.268715], [5.70676, 5.519753, 14.352896], [3.51244, 6.78781, 13.450444], [3.509746, 4.225572, 12.548166], [5.733619, 5.509855, 11.642485], [3.508337, 6.796103, 10.729207], [3.508484, 4.215361, 9.826585], [5.730211, 5.520725, 8.929749], [3.507856, 6.79629, 8.010961], [3.497226, 4.239314, 7.066286], [5.732203, 5.520277, 6.378903], [3.554543, 1.570626, 17.294959], [5.926408, 2.857854, 18.574497], [8.050474, 4.080648, 19.279602], [3.603066, 1.494334, 20.273885], [5.84304, 2.796849, 21.147878], [8.057131, 4.06982, 22.048507], [5.533723, 0.723449, 0.495406], [7.766418, 1.999222, 1.416256], [9.990132, 3.294893, 2.339881], [5.539853, 0.704306, 3.315237], [7.7701, 2.004575, 3.97538], [10.089235, 3.119674, 5.16492], [5.852224, 2.97948, 16.019288], [10.221846, 8.059779, 15.254536], [7.969691, 1.614136, 14.349161], [5.754837, 2.939007, 13.44733], [10.197822, 8.077568, 12.546387], [7.965864, 1.644889, 11.640969], [5.737579, 2.936995, 10.72685], [5.730444, 0.367533, 9.82741], [7.960023, 1.660081, 8.93181], [5.736989, 2.938375, 8.006005], [5.725934, 0.378386, 7.069516], [7.957705, 1.65745, 6.377147], [5.731636, 5.459105, 17.313883], [8.048331, 6.532787, 18.553968], [10.299628, 7.923284, 19.319113], [5.802882, 5.375349, 20.244525], [8.0546, 6.627693, 21.144097], [10.291156, 7.926118, 22.053226], [7.758146, 4.586068, 0.527395], [9.995701, 5.861095, 1.415064], [12.210342, 7.158829, 2.341239], [7.769375, 4.563796, 3.296366], [9.994014, 5.856664, 3.976149], [12.32049, 6.975645, 5.166162], [7.974422, 6.657977, 15.998138], [7.971573, 4.208433, 15.29869], [10.226119, 5.515627, 14.35101], [7.967854, 6.77106, 13.443861], [7.96535, 4.220868, 12.554029], [10.197495, 5.509596, 11.641776], [7.964698, 6.794381, 10.72541], [7.965286, 4.222577, 9.82277], [10.188778, 5.519512, 8.932066], [7.964498, 6.796599, 8.006819], [7.953658, 4.23789, 7.075858], [10.18897, 5.521337, 6.379095]]}}, {"cell": "Σ3(111) tilt boundary with one Sr", "site": "in place of one Mo, 0.5 Å from site 2, 17 neighbours at 2.77–3.71 Å and the next at 4.48", "energy_from_the_grain_eV": -2.019, "k_mesh": [5, 5, 2], "energy_eV": -475456.1381684086, "stress_GPa": [[0.1577, 0.0089, 0.2382], [0.0089, 0.1709, -0.4509], [0.2382, -0.4509, -0.7835]], "total_site_moment_bohr_magnetons": 0.0, "start_made_by": "relaxation in the learned potential PET-OMat", "start_angstrom": {"symbols": ["Mo", "Mo", "Mo", "Mo", "Mo", "Mo", "Mo", "Mo", "Mo", "Mo", "Mo", "Mo", "Mo", "Mo", "Mo", "Mo", "Mo", "Mo", "Mo", "Mo", "Mo", "Mo", "Mo", "Mo", "Mo", "Mo", "Mo", "Mo", "Mo", "Mo", "Mo", "Mo", "Mo", "Mo", "Mo", "Mo", "Mo", "Mo", "Mo", "Mo", "Mo", "Mo", "Mo", "Mo", "Mo", "Mo", "Mo", "Mo", "Mo", "Mo", "Mo", "Mo", "Mo", "Mo", "Mo", "Mo", "Mo", "Mo", "Mo", "Mo", "Mo", "Mo", "Mo", "Mo", "Mo", "Mo", "Mo", "Mo", "Mo", "Mo", "Mo", "Mo", "Mo", "Mo", "Mo", "Mo", "Mo", "Mo", "Mo", "Mo", "Mo", "Sr", "Mo", "Mo", "Mo", "Mo", "Mo", "Mo", "Mo", "Mo", "Mo", "Mo", "Mo", "Mo", "Mo", "Mo"], "cell": [[8.912657, 0.0, 0.0], [4.456328, 7.718587, 0.0], [-1.931076, 0.771859, 22.430559]], "positions": [[-0.895236, 1.562333, 17.292741], [1.436767, 2.687901, 18.491335], [3.66098, 3.982428, 19.195105], [-0.790831, 1.391622, 20.135908], [1.435602, 2.686432, 21.063581], [3.664248, 3.960802, 21.972789], [1.13826, 0.610854, 0.411938], [3.377525, 1.89912, 1.352627], [5.540554, 3.151483, 2.253614], [1.175663, 0.613422, 3.184986], [3.378261, 1.892774, 3.973533], [5.529314, 3.030611, 5.217119], [1.228272, 3.011774, 16.076619], [5.689818, 8.15085, 15.363304], [3.451638, 1.734458, 14.436076], [1.228409, 3.012373, 13.507048], [5.678294, 8.167255, 12.613414], [3.450138, 1.7378, 11.706231], [1.224302, 3.023222, 10.783757], [1.213062, 0.44857, 9.872295], [3.446249, 1.746877, 8.978551], [1.228277, 3.025078, 8.077413], [1.195776, 0.460175, 7.128423], [3.441165, 1.754013, 6.419104], [1.331611, 5.418489, 17.292219], [3.674719, 6.541845, 18.493045], [5.889079, 7.841822, 19.194926], [1.440922, 5.257282, 20.136309], [3.66261, 6.545754, 21.062759], [5.897781, 7.829452, 21.973155], [3.374856, 4.484835, 0.414602], [5.620925, 5.746037, 1.350005], [7.83129, 7.115585, 2.252517], [3.383168, 4.443472, 3.196269], [5.449096, 5.851592, 3.967687], [7.870477, 7.110859, 5.209732], [3.454169, 6.871734, 16.079825], [3.46249, 4.293371, 15.362803], [5.679987, 5.593944, 14.438453], [3.455858, 6.872386, 13.506166], [3.451713, 4.310991, 12.613522], [5.678157, 5.59732, 11.70762], [3.449769, 6.885141, 10.77645], [3.449286, 4.323344, 9.873524], [5.671522, 5.608984, 8.977985], [3.444398, 6.894976, 8.009782], [3.440575, 4.345026, 7.132555], [5.698661, 5.588034, 6.404549], [3.560073, 1.56145, 17.293218], [5.89238, 2.698558, 18.49052], [8.117405, 3.982204, 19.195529], [3.673518, 1.390974, 20.135229], [5.892196, 2.685733, 21.059709], [8.130997, 3.96102, 21.972884], [5.611878, 0.610746, 0.409754], [7.834405, 1.911747, 1.347716], [10.126155, 3.148105, 2.254124], [5.585481, 0.61612, 3.178276], [7.829401, 1.687953, 3.952338], [10.20058, 3.036645, 5.220605], [5.684084, 3.01, 16.074836], [10.147006, 8.151952, 15.362185], [7.908938, 1.734047, 14.436766], [5.683471, 3.012433, 13.506161], [10.136844, 8.167739, 12.612423], [7.906557, 1.737621, 11.70703], [5.676398, 3.023122, 10.782868], [5.68492, 0.448932, 9.871044], [7.901677, 1.749355, 8.97438], [5.666607, 3.025115, 8.073561], [5.688842, 0.458613, 7.122271], [7.902963, 1.813211, 6.399667], [5.790756, 5.417232, 17.295256], [8.110073, 6.541698, 18.490621], [10.34513, 7.84175, 19.174341], [5.89777, 5.252215, 20.17179], [8.121019, 6.545323, 21.060691], [10.354339, 7.822825, 21.966017], [7.831668, 4.476833, 0.427089], [10.049266, 5.746667, 1.349387], [12.29021, 7.040907, 2.185368], [7.850765, 4.43932, 3.797228], [10.228442, 5.862526, 3.963607], [12.317343, 6.983739, 5.069974], [7.914788, 6.872568, 16.076031], [7.917551, 4.29328, 15.36272], [10.136842, 5.593051, 14.436589], [7.912349, 6.873284, 13.506376], [7.907185, 4.309562, 12.615413], [10.13473, 5.597116, 11.707464], [7.906757, 6.886639, 10.781961], [7.905121, 4.313989, 9.883835], [10.130792, 5.608427, 8.976468], [7.90364, 6.897991, 8.067398], [7.895679, 4.332881, 7.176877], [10.092611, 5.579456, 6.401334]]}, "relaxed_by_dft_angstrom": {"symbols": ["Mo", "Mo", "Mo", "Mo", "Mo", "Mo", "Mo", "Mo", "Mo", "Mo", "Mo", "Mo", "Mo", "Mo", "Mo", "Mo", "Mo", "Mo", "Mo", "Mo", "Mo", "Mo", "Mo", "Mo", "Mo", "Mo", "Mo", "Mo", "Mo", "Mo", "Mo", "Mo", "Mo", "Mo", "Mo", "Mo", "Mo", "Mo", "Mo", "Mo", "Mo", "Mo", "Mo", "Mo", "Mo", "Mo", "Mo", "Mo", "Mo", "Mo", "Mo", "Mo", "Mo", "Mo", "Mo", "Mo", "Mo", "Mo", "Mo", "Mo", "Mo", "Mo", "Mo", "Mo", "Mo", "Mo", "Mo", "Mo", "Mo", "Mo", "Mo", "Mo", "Mo", "Mo", "Mo", "Mo", "Mo", "Mo", "Mo", "Mo", "Mo", "Sr", "Mo", "Mo", "Mo", "Mo", "Mo", "Mo", "Mo", "Mo", "Mo", "Mo", "Mo", "Mo", "Mo", "Mo"], "cell": [[8.912657, 0.0, 0.0], [4.456328, 7.718587, 0.0], [-1.931076, 0.771859, 22.430559]], "positions": [[-0.894452, 1.562196, 17.290462], [1.437717, 2.672869, 18.484562], [3.6626, 3.966628, 19.186609], [-0.789544, 1.376846, 20.120741], [1.44072, 2.671775, 21.058624], [3.666167, 3.943576, 21.954763], [1.142616, 0.596522, 0.411302], [3.379184, 1.886581, 1.330982], [5.54882, 3.134638, 2.245498], [1.17657, 0.606888, 3.155013], [3.386825, 1.874076, 3.960538], [5.525502, 3.038885, 5.221914], [1.22724, 3.023054, 16.077434], [5.687684, 8.160102, 15.375206], [3.446731, 1.74652, 14.438097], [1.226563, 3.022117, 13.515368], [5.673257, 8.177939, 12.62218], [3.446301, 1.748668, 11.709466], [1.220955, 3.035086, 10.795031], [1.202655, 0.458664, 9.879665], [3.442837, 1.756742, 8.989147], [1.226713, 3.037837, 8.091683], [1.198152, 0.467781, 7.144844], [3.440619, 1.764855, 6.425393], [1.33093, 5.422363, 17.284997], [3.683007, 6.527653, 18.488234], [5.894581, 7.832149, 19.190105], [1.444752, 5.24647, 20.118814], [3.66403, 6.532691, 21.050894], [5.90311, 7.816732, 21.954688], [3.379155, 4.469995, 0.412945], [5.62863, 5.731708, 1.329272], [7.837614, 7.098338, 2.243478], [3.382946, 4.427129, 3.163099], [5.446485, 5.835622, 3.964252], [7.86893, 7.105332, 5.219077], [3.445858, 6.882881, 16.083314], [3.463247, 4.302973, 15.372914], [5.677338, 5.604774, 14.450157], [3.454031, 6.881849, 13.50992], [3.448328, 4.323296, 12.621554], [5.676697, 5.607762, 11.717096], [3.444713, 6.897564, 10.792581], [3.444491, 4.34218, 9.881821], [5.668151, 5.618891, 8.998517], [3.440698, 6.907846, 7.99778], [3.441146, 4.35109, 7.149086], [5.708208, 5.596576, 6.420617], [3.558561, 1.563073, 17.2859], [5.897559, 2.693166, 18.48692], [8.124837, 3.967891, 19.190133], [3.679314, 1.376419, 20.117451], [5.895764, 2.67022, 21.051259], [8.138098, 3.94479, 21.955372], [5.616602, 0.596247, 0.409935], [7.837273, 1.91196, 1.333216], [10.127634, 3.13393, 2.247716], [5.588945, 0.606995, 3.149235], [7.838318, 1.675195, 3.958322], [10.210665, 3.039681, 5.224862], [5.678932, 3.011911, 16.076351], [10.146668, 8.162027, 15.363609], [7.906765, 1.746266, 14.444478], [5.679711, 3.023205, 13.512672], [10.133306, 8.17917, 12.621469], [7.903103, 1.750727, 11.716475], [5.670204, 3.034479, 10.794318], [5.686078, 0.458949, 9.877525], [7.899713, 1.757243, 8.996432], [5.661547, 3.03975, 8.089319], [5.684523, 0.467547, 7.142577], [7.898886, 1.837697, 6.425428], [5.791698, 5.415297, 17.305365], [8.105244, 6.523713, 18.484836], [10.349368, 7.828544, 19.154031], [5.901253, 5.236936, 20.159661], [8.127123, 6.532663, 21.050821], [10.358308, 7.808067, 21.950771], [7.835145, 4.462128, 0.431491], [10.044237, 5.730716, 1.331109], [12.294859, 7.027996, 2.173246], [7.847612, 4.439506, 3.787359], [10.239308, 5.841026, 3.96239], [12.314848, 6.986277, 5.003189], [7.91784, 6.887395, 16.077152], [7.913961, 4.303451, 15.37403], [10.132857, 5.602703, 14.441735], [7.908342, 6.883474, 13.51348], [7.901891, 4.32083, 12.622564], [10.128964, 5.607649, 11.716654], [7.902501, 6.900949, 10.794728], [7.90132, 4.325897, 9.891831], [10.129136, 5.617511, 8.997355], [7.898668, 6.911445, 8.08563], [7.894146, 4.340973, 7.208521], [10.07609, 5.588784, 6.42224]]}}, {"cell": "clean Σ5(310) tilt boundary", "k_mesh": [4, 3, 2], "energy_eV": -536478.7036538422, "stress_GPa": [[3.341, 0.0, -0.0], [0.0, 1.9473, -0.0], [-0.0, -0.0, 0.4191]], "total_site_moment_bohr_magnetons": 0.0, "start_made_by": "relaxation in the learned potential PET-OMat", "start_angstrom": {"symbols": ["Mo", "Mo", "Mo", "Mo", "Mo", "Mo", "Mo", "Mo", "Mo", "Mo", "Mo", "Mo", "Mo", "Mo", "Mo", "Mo", "Mo", "Mo", "Mo", "Mo", "Mo", "Mo", "Mo", "Mo", "Mo", "Mo", "Mo", "Mo", "Mo", "Mo", "Mo", "Mo", "Mo", "Mo", "Mo", "Mo", "Mo", "Mo", "Mo", "Mo", "Mo", "Mo", "Mo", "Mo", "Mo", "Mo", "Mo", "Mo", "Mo", "Mo", "Mo", "Mo", "Mo", "Mo", "Mo", "Mo", "Mo", "Mo", "Mo", "Mo", "Mo", "Mo", "Mo", "Mo", "Mo", "Mo", "Mo", "Mo", "Mo", "Mo", "Mo", "Mo", "Mo", "Mo", "Mo", "Mo", "Mo", "Mo", "Mo", "Mo", "Mo", "Mo", "Mo", "Mo", "Mo", "Mo", "Mo", "Mo", "Mo", "Mo", "Mo", "Mo", "Mo", "Mo", "Mo", "Mo", "Mo", "Mo", "Mo", "Mo", "Mo", "Mo", "Mo", "Mo", "Mo", "Mo", "Mo", "Mo"], "cell": [[9.4533, 0.0, 0.0], [0.0, 9.964653, 0.0], [0.0, 0.0, 18.447028]], "positions": [[1.595761, 3.231498, 14.533209], [3.253524, 1.236072, 15.439747], [3.229547, 4.246029, 16.446156], [1.664673, 2.236497, 17.459469], [0.089123, 0.262707, 18.42249], [3.229547, 3.235501, 0.988775], [1.677974, 1.263132, 1.995184], [1.595761, 4.250032, 2.901722], [3.5426, 2.213315, 4.105708], [1.96705, 0.285889, 13.329222], [2.338338, 3.231498, 12.125236], [0.680576, 1.236072, 11.218698], [3.855652, 4.246029, 10.212289], [2.269427, 2.236497, 9.198976], [0.693877, 0.262707, 8.235955], [3.855652, 3.235501, 7.222642], [2.256126, 1.263132, 6.216233], [2.338338, 4.250032, 5.309695], [3.171311, 8.213825, 14.533209], [4.829074, 6.218399, 15.439747], [4.805097, 9.228356, 16.446156], [3.240223, 7.218823, 17.459469], [1.664673, 5.245033, 18.42249], [4.805097, 8.217828, 0.988775], [3.253524, 6.245458, 1.995184], [3.171311, 9.232358, 2.901722], [5.11815, 7.195641, 4.105708], [3.5426, 5.268216, 13.329222], [3.913888, 8.213825, 12.125236], [2.256126, 6.218399, 11.218698], [5.431202, 9.228356, 10.212289], [3.844977, 7.218823, 9.198976], [2.269427, 5.245033, 8.235955], [5.431202, 8.217828, 7.222642], [3.831676, 6.245458, 6.216233], [3.913888, 9.232358, 5.309695], [4.746861, 3.231498, 14.533209], [6.404624, 1.236072, 15.439747], [6.380647, 4.246029, 16.446156], [4.815773, 2.236497, 17.459469], [3.240223, 0.262707, 18.42249], [6.380647, 3.235501, 0.988775], [4.829074, 1.263132, 1.995184], [4.746861, 4.250032, 2.901722], [6.6937, 2.213315, 4.105708], [5.11815, 0.285889, 13.329222], [5.489438, 3.231498, 12.125236], [3.831676, 1.236072, 11.218698], [7.006752, 4.246029, 10.212289], [5.420527, 2.236497, 9.198976], [3.844977, 0.262707, 8.235955], [7.006752, 3.235501, 7.222642], [5.407226, 1.263132, 6.216233], [5.489438, 4.250032, 5.309695], [6.322411, 8.213825, 14.533209], [7.980174, 6.218399, 15.439747], [7.956197, 9.228356, 16.446156], [6.391323, 7.218823, 17.459469], [4.815773, 5.245033, 18.42249], [7.956197, 8.217828, 0.988775], [6.404624, 6.245458, 1.995184], [6.322411, 9.232358, 2.901722], [8.26925, 7.195641, 4.105708], [6.6937, 5.268216, 13.329222], [7.064988, 8.213825, 12.125236], [5.407226, 6.218399, 11.218698], [8.582302, 9.228356, 10.212289], [6.996077, 7.218823, 9.198976], [5.420527, 5.245033, 8.235955], [8.582302, 8.217828, 7.222642], [6.982776, 6.245458, 6.216233], [7.064988, 9.232358, 5.309695], [7.897961, 3.231498, 14.533209], [0.102424, 1.236072, 15.439747], [0.078447, 4.246029, 16.446156], [7.966873, 2.236497, 17.459469], [6.391323, 0.262707, 18.42249], [0.078447, 3.235501, 0.988775], [7.980174, 1.263132, 1.995184], [7.897961, 4.250032, 2.901722], [0.3915, 2.213315, 4.105708], [8.26925, 0.285889, 13.329222], [8.640538, 3.231498, 12.125236], [6.982776, 1.236072, 11.218698], [0.704552, 4.246029, 10.212289], [8.571627, 2.236497, 9.198976], [6.996077, 0.262707, 8.235955], [0.704552, 3.235501, 7.222642], [8.558326, 1.263132, 6.216233], [8.640538, 4.250032, 5.309695], [0.020211, 8.213825, 14.533209], [1.677974, 6.218399, 15.439747], [1.653997, 9.228356, 16.446156], [0.089123, 7.218823, 17.459469], [7.966873, 5.245033, 18.42249], [1.653997, 8.217828, 0.988775], [0.102424, 6.245458, 1.995184], [0.020211, 9.232358, 2.901722], [1.96705, 7.195641, 4.105708], [0.3915, 5.268216, 13.329222], [0.762788, 8.213825, 12.125236], [8.558326, 6.218399, 11.218698], [2.280102, 9.228356, 10.212289], [0.693877, 7.218823, 9.198976], [8.571627, 5.245033, 8.235955], [2.280102, 8.217828, 7.222642], [0.680576, 6.245458, 6.216233], [0.762788, 9.232358, 5.309695]]}, "relaxed_by_dft_angstrom": {"symbols": ["Mo", "Mo", "Mo", "Mo", "Mo", "Mo", "Mo", "Mo", "Mo", "Mo", "Mo", "Mo", "Mo", "Mo", "Mo", "Mo", "Mo", "Mo", "Mo", "Mo", "Mo", "Mo", "Mo", "Mo", "Mo", "Mo", "Mo", "Mo", "Mo", "Mo", "Mo", "Mo", "Mo", "Mo", "Mo", "Mo", "Mo", "Mo", "Mo", "Mo", "Mo", "Mo", "Mo", "Mo", "Mo", "Mo", "Mo", "Mo", "Mo", "Mo", "Mo", "Mo", "Mo", "Mo", "Mo", "Mo", "Mo", "Mo", "Mo", "Mo", "Mo", "Mo", "Mo", "Mo", "Mo", "Mo", "Mo", "Mo", "Mo", "Mo", "Mo", "Mo", "Mo", "Mo", "Mo", "Mo", "Mo", "Mo", "Mo", "Mo", "Mo", "Mo", "Mo", "Mo", "Mo", "Mo", "Mo", "Mo", "Mo", "Mo", "Mo", "Mo", "Mo", "Mo", "Mo", "Mo", "Mo", "Mo", "Mo", "Mo", "Mo", "Mo", "Mo", "Mo", "Mo", "Mo", "Mo", "Mo"], "cell": [[9.4533, 0.0, 0.0], [0.0, 9.964653, 0.0], [0.0, 0.0, 18.447028]], "positions": [[1.545399, 3.231397, 14.525687], [3.215386, 1.236383, 15.444027], [3.210681, 4.246553, 16.451432], [1.638104, 2.239576, 17.453276], [0.062554, 0.259628, 18.428683], [3.210681, 3.234977, 0.983498], [1.639836, 1.262821, 1.990903], [1.545399, 4.250133, 2.909244], [3.5426, 2.216938, 4.105708], [1.96705, 0.282266, 13.329222], [2.388701, 3.231397, 12.132758], [0.718713, 1.236383, 11.214417], [3.874518, 4.246553, 10.207012], [2.295996, 2.239576, 9.205169], [0.720446, 0.259628, 8.229762], [3.874518, 3.234977, 7.227918], [2.294263, 1.262821, 6.220513], [2.388701, 4.250133, 5.302173], [3.120949, 8.213724, 14.525687], [4.790936, 6.218709, 15.444027], [4.786231, 9.22888, 16.451432], [3.213654, 7.221902, 17.453276], [1.638104, 5.241955, 18.428683], [4.786231, 8.217304, 0.983498], [3.215386, 6.245147, 1.990903], [3.120949, 9.23246, 2.909244], [5.11815, 7.199264, 4.105708], [3.5426, 5.264593, 13.329222], [3.964251, 8.213724, 12.132758], [2.294263, 6.218709, 11.214417], [5.450068, 9.22888, 10.207012], [3.871546, 7.221902, 9.205169], [2.295996, 5.241955, 8.229762], [5.450068, 8.217304, 7.227918], [3.869813, 6.245147, 6.220513], [3.964251, 9.23246, 5.302173], [4.696499, 3.231397, 14.525687], [6.366486, 1.236383, 15.444027], [6.361781, 4.246553, 16.451432], [4.789204, 2.239576, 17.453276], [3.213654, 0.259628, 18.428683], [6.361781, 3.234977, 0.983498], [4.790936, 1.262821, 1.990903], [4.696499, 4.250133, 2.909244], [6.6937, 2.216938, 4.105708], [5.11815, 0.282266, 13.329222], [5.539801, 3.231397, 12.132758], [3.869813, 1.236383, 11.214417], [7.025618, 4.246553, 10.207012], [5.447096, 2.239576, 9.205169], [3.871546, 0.259628, 8.229762], [7.025618, 3.234977, 7.227918], [5.445363, 1.262821, 6.220513], [5.539801, 4.250133, 5.302173], [6.272049, 8.213724, 14.525687], [7.942036, 6.218709, 15.444027], [7.937331, 9.22888, 16.451432], [6.364754, 7.221902, 17.453276], [4.789204, 5.241955, 18.428683], [7.937331, 8.217304, 0.983498], [6.366486, 6.245147, 1.990903], [6.272049, 9.23246, 2.909244], [8.26925, 7.199264, 4.105708], [6.6937, 5.264593, 13.329222], [7.115351, 8.213724, 12.132758], [5.445363, 6.218709, 11.214417], [8.601168, 9.22888, 10.207012], [7.022646, 7.221902, 9.205169], [5.447096, 5.241955, 8.229762], [8.601168, 8.217304, 7.227918], [7.020913, 6.245147, 6.220513], [7.115351, 9.23246, 5.302173], [7.847599, 3.231397, 14.525687], [0.064286, 1.236383, 15.444027], [0.059581, 4.246553, 16.451432], [7.940304, 2.239576, 17.453276], [6.364754, 0.259628, 18.428683], [0.059581, 3.234977, 0.983498], [7.942036, 1.262821, 1.990903], [7.847599, 4.250133, 2.909244], [0.3915, 2.216938, 4.105708], [8.26925, 0.282266, 13.329222], [8.690901, 3.231397, 12.132758], [7.020913, 1.236383, 11.214417], [0.723418, 4.246553, 10.207012], [8.598196, 2.239576, 9.205169], [7.022646, 0.259628, 8.229762], [0.723418, 3.234977, 7.227918], [8.596463, 1.262821, 6.220513], [8.690901, 4.250133, 5.302173], [-0.030151, 8.213724, 14.525687], [1.639836, 6.218709, 15.444027], [1.635131, 9.22888, 16.451432], [0.062554, 7.221902, 17.453276], [7.940304, 5.241955, 18.428683], [1.635131, 8.217304, 0.983498], [0.064286, 6.245147, 1.990903], [-0.030151, 9.23246, 2.909244], [1.96705, 7.199264, 4.105708], [0.3915, 5.264593, 13.329222], [0.813151, 8.213724, 12.132758], [8.596463, 6.218709, 11.214417], [2.298968, 9.22888, 10.207012], [0.720446, 7.221902, 9.205169], [8.598196, 5.241955, 8.229762], [2.298968, 8.217304, 7.227918], [0.718713, 6.245147, 6.220513], [0.813151, 9.23246, 5.302173]]}}, {"cell": "Σ5(310) tilt boundary with one Sr", "site": "in place of one Mo, 0.2 Å from site 1, 14 neighbours at 2.75–3.40 Å and the next at 4.04", "energy_from_the_grain_eV": -1.668, "k_mesh": [4, 3, 2], "energy_eV": -535062.9807412926, "stress_GPa": [[2.0111, -0.0, -0.0233], [-0.0, 0.5383, -0.0], [-0.0233, -0.0, -1.541]], "total_site_moment_bohr_magnetons": 0.0, "start_made_by": "relaxation in the learned potential PET-OMat", "start_angstrom": {"symbols": ["Mo", "Mo", "Mo", "Mo", "Mo", "Mo", "Mo", "Mo", "Mo", "Mo", "Mo", "Mo", "Mo", "Mo", "Mo", "Mo", "Mo", "Mo", "Mo", "Mo", "Mo", "Mo", "Mo", "Mo", "Mo", "Mo", "Mo", "Mo", "Mo", "Mo", "Mo", "Mo", "Mo", "Mo", "Mo", "Mo", "Mo", "Mo", "Mo", "Mo", "Mo", "Mo", "Mo", "Mo", "Sr", "Mo", "Mo", "Mo", "Mo", "Mo", "Mo", "Mo", "Mo", "Mo", "Mo", "Mo", "Mo", "Mo", "Mo", "Mo", "Mo", "Mo", "Mo", "Mo", "Mo", "Mo", "Mo", "Mo", "Mo", "Mo", "Mo", "Mo", "Mo", "Mo", "Mo", "Mo", "Mo", "Mo", "Mo", "Mo", "Mo", "Mo", "Mo", "Mo", "Mo", "Mo", "Mo", "Mo", "Mo", "Mo", "Mo", "Mo", "Mo", "Mo", "Mo", "Mo", "Mo", "Mo", "Mo", "Mo", "Mo", "Mo", "Mo", "Mo", "Mo", "Mo", "Mo", "Mo"], "cell": [[9.4533, 0.0, 0.0], [0.0, 9.964653, 0.0], [0.0, 0.0, 18.447028]], "positions": [[1.547715, 3.238878, 14.525574], [3.216584, 1.240813, 15.443215], [3.211432, 4.257072, 16.443782], [1.641569, 2.247923, 17.443962], [0.061147, 0.26708, 18.418698], [3.213529, 3.246653, 0.968603], [1.632011, 1.274059, 1.986911], [1.558061, 4.265155, 2.904982], [3.465163, 2.240357, 4.086548], [1.968191, 0.292486, 13.334997], [2.388668, 3.238878, 12.144421], [0.719798, 1.240813, 11.226779], [3.874266, 4.25772, 10.227676], [2.294814, 2.247923, 9.226033], [0.724211, 0.265402, 8.237595], [3.859182, 3.253546, 7.261592], [2.304371, 1.274059, 6.236054], [2.378323, 4.265155, 5.317985], [3.121589, 8.220786, 14.531754], [4.792504, 6.225873, 15.438878], [4.785862, 9.233419, 16.445942], [3.214594, 7.229206, 17.451702], [1.643993, 5.251518, 18.422145], [4.786985, 8.19599, 0.969507], [3.218732, 6.241643, 1.993871], [3.122271, 9.228884, 2.918], [5.105012, 7.177255, 4.102316], [3.541473, 5.275945, 13.333326], [3.960508, 8.220323, 12.139883], [2.291878, 6.225506, 11.228277], [5.451466, 9.233113, 10.228676], [3.866782, 7.232966, 9.22099], [2.29239, 5.251518, 8.24785], [5.446427, 8.197011, 7.258201], [3.866255, 6.257866, 6.240062], [3.989736, 9.25196, 5.303718], [4.691173, 3.238625, 14.522699], [6.369624, 1.243238, 15.427161], [6.362574, 4.25519, 16.436346], [4.791664, 2.251664, 17.419673], [3.212173, 0.265402, 18.4324], [6.362957, 3.247941, 0.934763], [4.733795, 1.229745, 1.892373], [4.669654, 4.268349, 2.910048], [6.694841, 2.017331, 4.111483], [5.116104, 0.284742, 13.332764], [5.541339, 3.240685, 12.154199], [3.865742, 1.242166, 11.231953], [7.027107, 4.25519, 10.233648], [5.448265, 2.257513, 9.268712], [3.875237, 0.26708, 8.251297], [7.026724, 3.247941, 7.288203], [5.410252, 1.244569, 6.418385], [5.450408, 4.330533, 5.373847], [6.271783, 8.21734, 14.524993], [7.948756, 6.22804, 15.435277], [7.938215, 9.233113, 16.441318], [6.367776, 7.220146, 17.440582], [4.790741, 5.244101, 18.413765], [7.943255, 8.197011, 0.964765], [6.367957, 6.228824, 1.976396], [6.276198, 9.129826, 2.872174], [8.284671, 7.177255, 4.120651], [6.694841, 5.277025, 13.334997], [7.1179, 8.21734, 12.145002], [5.440926, 6.22804, 11.234717], [8.60382, 9.233419, 10.224052], [7.021908, 7.220146, 9.229413], [5.44451, 5.246068, 8.268603], [8.602696, 8.19599, 7.253459], [7.021725, 6.228824, 6.24657], [7.113485, 9.129826, 5.350793], [7.848344, 3.240685, 14.515796], [0.07064, 1.242166, 15.438041], [0.062116, 4.25772, 16.442318], [7.941418, 2.257513, 17.401283], [6.356696, 0.253367, 18.391074], [0.0772, 3.253546, 0.961374], [7.97943, 1.244569, 1.804581], [7.939276, 4.330533, 2.84912], [0.471219, 2.240357, 4.136419], [8.273578, 0.284742, 13.337231], [8.698511, 3.238625, 12.147296], [7.020058, 1.243238, 11.242833], [0.724949, 4.257072, 10.226212], [8.598019, 2.251664, 9.250322], [7.032987, 0.253367, 8.278921], [0.722853, 3.246653, 7.254363], [8.655887, 1.229745, 6.330593], [8.720029, 4.268349, 5.312919], [-0.024125, 8.220323, 14.530112], [1.644504, 6.225506, 15.441717], [1.638572, 9.231742, 16.434555], [0.069601, 7.232966, 17.449005], [7.945174, 5.246068, 18.401392], [1.63914, 8.238966, 0.980889], [0.070128, 6.257866, 1.982904], [-0.053352, 9.25196, 2.919249], [1.968191, 7.207362, 4.111483], [0.394909, 5.275945, 13.336668], [0.814794, 8.220786, 12.138241], [8.597178, 6.225873, 11.231116], [2.297809, 9.231742, 10.235439], [0.72179, 7.229206, 9.218293], [8.598942, 5.244101, 8.25623], [2.297242, 8.238966, 7.242077], [0.71765, 6.241643, 6.229095], [0.814113, 9.228884, 5.304967]]}, "relaxed_by_dft_angstrom": {"symbols": ["Mo", "Mo", "Mo", "Mo", "Mo", "Mo", "Mo", "Mo", "Mo", "Mo", "Mo", "Mo", "Mo", "Mo", "Mo", "Mo", "Mo", "Mo", "Mo", "Mo", "Mo", "Mo", "Mo", "Mo", "Mo", "Mo", "Mo", "Mo", "Mo", "Mo", "Mo", "Mo", "Mo", "Mo", "Mo", "Mo", "Mo", "Mo", "Mo", "Mo", "Mo", "Mo", "Mo", "Mo", "Sr", "Mo", "Mo", "Mo", "Mo", "Mo", "Mo", "Mo", "Mo", "Mo", "Mo", "Mo", "Mo", "Mo", "Mo", "Mo", "Mo", "Mo", "Mo", "Mo", "Mo", "Mo", "Mo", "Mo", "Mo", "Mo", "Mo", "Mo", "Mo", "Mo", "Mo", "Mo", "Mo", "Mo", "Mo", "Mo", "Mo", "Mo", "Mo", "Mo", "Mo", "Mo", "Mo", "Mo", "Mo", "Mo", "Mo", "Mo", "Mo", "Mo", "Mo", "Mo", "Mo", "Mo", "Mo", "Mo", "Mo", "Mo", "Mo", "Mo", "Mo", "Mo", "Mo", "Mo"], "cell": [[9.4533, 0.0, 0.0], [0.0, 9.964653, 0.0], [0.0, 0.0, 18.447028]], "positions": [[1.538515, 3.238227, 14.520199], [3.215306, 1.237411, 15.446196], [3.202286, 4.254119, 16.440627], [1.631364, 2.248537, 17.442196], [0.052362, 0.267815, 18.419601], [3.199581, 3.243044, 0.967784], [1.631754, 1.277477, 1.98428], [1.547139, 4.263956, 2.907642], [3.448682, 2.222213, 4.086626], [1.968191, 0.293075, 13.334997], [2.397868, 3.238227, 12.149796], [0.721077, 1.237411, 11.223799], [3.881778, 4.254934, 10.229345], [2.305018, 2.248537, 9.227799], [0.730674, 0.264496, 8.239184], [3.880866, 3.250916, 7.254153], [2.304629, 1.277477, 6.238686], [2.389244, 4.263956, 5.315325], [3.109687, 8.221279, 14.529365], [4.789327, 6.224004, 15.439272], [4.779378, 9.231744, 16.443425], [3.20633, 7.22676, 17.451165], [1.634225, 5.244989, 18.422918], [4.780574, 8.192836, 0.970069], [3.214063, 6.240877, 1.988257], [3.125237, 9.230825, 2.916816], [5.096011, 7.199414, 4.10012], [3.543055, 5.277172, 13.334003], [3.970297, 8.220871, 12.143634], [2.294837, 6.222361, 11.229365], [5.460494, 9.232285, 10.230461], [3.876872, 7.230323, 9.219323], [2.302158, 5.244989, 8.247077], [5.454977, 8.197585, 7.253851], [3.872991, 6.252358, 6.238545], [3.982261, 9.265447, 5.302511], [4.682406, 3.237183, 14.518102], [6.368587, 1.242099, 15.426651], [6.35471, 4.253578, 16.433935], [4.785835, 2.251517, 17.421659], [3.205708, 0.264496, 18.43081], [6.343496, 3.244554, 0.945719], [4.743259, 1.23573, 1.897049], [4.662411, 4.2714, 2.914201], [6.694841, 2.043785, 4.111483], [5.116581, 0.284144, 13.330862], [5.547625, 3.241481, 12.155896], [3.866128, 1.239138, 11.22917], [7.034972, 4.253578, 10.236059], [5.459233, 2.256644, 9.263839], [3.884021, 0.267815, 8.250394], [7.046187, 3.244554, 7.277248], [5.422343, 1.239356, 6.40711], [5.455294, 4.349795, 5.37146], [6.262845, 8.215869, 14.522352], [7.946566, 6.226446, 15.43492], [7.929189, 9.232285, 16.439534], [6.359382, 7.218115, 17.439751], [4.784286, 5.24244, 18.412515], [7.934705, 8.197585, 0.969115], [6.361841, 6.233368, 1.98323], [6.270775, 9.141407, 2.869504], [8.293672, 7.199414, 4.122847], [6.694841, 5.272303, 13.334997], [7.126838, 8.215869, 12.147643], [5.443117, 6.226446, 11.235074], [8.610305, 9.231744, 10.22657], [7.0303, 7.218115, 9.230243], [5.45263, 5.245277, 8.270057], [8.609108, 8.192836, 7.252897], [7.027842, 6.233368, 6.239736], [7.118907, 9.141407, 5.353462], [7.842058, 3.241481, 14.514098], [0.070254, 1.239138, 15.440824], [0.054605, 4.254934, 16.44065], [7.93045, 2.256644, 17.406155], [6.351632, 0.24848, 18.390498], [0.055517, 3.250916, 0.968814], [7.967339, 1.239356, 1.815857], [7.934388, 4.349795, 2.851506], [0.487701, 2.222213, 4.136341], [8.273102, 0.284144, 13.339133], [8.707276, 3.237183, 12.151893], [7.021096, 1.242099, 11.243344], [0.734097, 4.254119, 10.229367], [8.603848, 2.251517, 9.248336], [7.038051, 0.24848, 8.279497], [0.736802, 3.243044, 7.255182], [8.646423, 1.23573, 6.325918], [8.727271, 4.2714, 5.308766], [-0.033914, 8.220871, 14.52636], [1.641545, 6.222361, 15.44063], [1.630515, 9.231173, 16.433876], [0.05951, 7.230323, 17.450672], [7.937053, 5.245277, 18.399938], [1.629212, 8.231943, 0.984648], [0.063392, 6.252358, 1.984422], [-0.045878, 9.265447, 2.920456], [1.968191, 7.208819, 4.111483], [0.393327, 5.277172, 13.335992], [0.826695, 8.221279, 12.14063], [8.600356, 6.224004, 11.230722], [2.305867, 9.231173, 10.236118], [0.730052, 7.22676, 9.218829], [8.605397, 5.24244, 8.25748], [2.30717, 8.231943, 7.238318], [0.72232, 6.240877, 6.234709], [0.811145, 9.230825, 5.306151]]}}, {"cell": "Σ5(310) tilt boundary with one Sr", "site": "in place of one Mo, 0.3 Å from site 2, with like sites only 2.54 Å apart, 13 neighbours at 2.55–3.35 Å and the next at 3.65", "energy_from_the_grain_eV": -1.215, "k_mesh": [4, 3, 2], "energy_eV": -535062.5331703741, "stress_GPa": [[2.1323, -0.2117, 0.233], [-0.2117, 0.6233, 0.6347], [0.233, 0.6347, -1.4452]], "total_site_moment_bohr_magnetons": 0.0, "start_made_by": "relaxation in the learned potential PET-OMat", "start_angstrom": {"symbols": ["Mo", "Mo", "Mo", "Mo", "Mo", "Mo", "Mo", "Mo", "Mo", "Mo", "Mo", "Mo", "Mo", "Mo", "Mo", "Mo", "Mo", "Mo", "Mo", "Mo", "Mo", "Mo", "Mo", "Mo", "Mo", "Mo", "Mo", "Mo", "Mo", "Mo", "Mo", "Mo", "Mo", "Mo", "Mo", "Mo", "Mo", "Mo", "Mo", "Mo", "Mo", "Mo", "Mo", "Mo", "Mo", "Mo", "Mo", "Mo", "Mo", "Mo", "Mo", "Mo", "Mo", "Mo", "Mo", "Mo", "Mo", "Mo", "Mo", "Mo", "Mo", "Sr", "Mo", "Mo", "Mo", "Mo", "Mo", "Mo", "Mo", "Mo", "Mo", "Mo", "Mo", "Mo", "Mo", "Mo", "Mo", "Mo", "Mo", "Mo", "Mo", "Mo", "Mo", "Mo", "Mo", "Mo", "Mo", "Mo", "Mo", "Mo", "Mo", "Mo", "Mo", "Mo", "Mo", "Mo", "Mo", "Mo", "Mo", "Mo", "Mo", "Mo", "Mo", "Mo", "Mo", "Mo", "Mo", "Mo"], "cell": [[9.4533, 0.0, 0.0], [0.0, 9.964653, 0.0], [0.0, 0.0, 18.447028]], "positions": [[1.552868, 3.254879, 14.523554], [3.219123, 1.268467, 15.421564], [3.213781, 4.288421, 16.443624], [1.641827, 2.27954, 17.430612], [0.067818, 0.305288, 18.402721], [3.217059, 3.276532, 0.960984], [1.648065, 1.309919, 1.963678], [1.554959, 4.273053, 2.91326], [3.574206, 2.162767, 4.107234], [1.967079, 0.288368, 13.325884], [2.391598, 3.218489, 12.139877], [0.716033, 1.216972, 11.216645], [3.872567, 4.21969, 10.220757], [2.292473, 2.208508, 9.210764], [0.72052, 0.231651, 8.238018], [3.863483, 3.188188, 7.247435], [2.288964, 1.218026, 6.207963], [2.390442, 4.203966, 5.30751], [3.127119, 8.236437, 14.53387], [4.793492, 6.249684, 15.43694], [4.78976, 9.271577, 16.423814], [3.221805, 7.259947, 17.454661], [1.64114, 5.298419, 18.415488], [4.752952, 8.244542, 0.913932], [3.230185, 6.270178, 1.993759], [3.028387, 9.255379, 2.930701], [5.098593, 6.944558, 4.20846], [3.540607, 5.275689, 13.333366], [3.965358, 8.20242, 12.148903], [2.286273, 6.200562, 11.218698], [5.447904, 9.207914, 10.229276], [3.866352, 7.1925, 9.238244], [2.291605, 5.203622, 8.247922], [5.431273, 8.168511, 7.29099], [3.859567, 6.196695, 6.273642], [3.912376, 9.144385, 5.351563], [4.700913, 3.262846, 14.513879], [6.371166, 1.26789, 15.426897], [6.367766, 4.285594, 16.435832], [4.794132, 2.290772, 17.397998], [3.208685, 0.298458, 18.398414], [6.377657, 3.30007, 0.953019], [4.730363, 1.403576, 1.843677], [4.707786, 4.274445, 2.914342], [6.734977, 2.369743, 4.129586], [5.117457, 0.29049, 13.323605], [5.542051, 3.217569, 12.137074], [3.863045, 1.219575, 11.218096], [7.027997, 4.218507, 10.222346], [5.444578, 2.207266, 9.214836], [3.86839, 0.228115, 8.245154], [7.024835, 3.187971, 7.25516], [5.437258, 1.224804, 6.21965], [5.505377, 4.209251, 5.343131], [6.277743, 8.238072, 14.523336], [7.942651, 6.250262, 15.436961], [7.939258, 9.271597, 16.428224], [6.371855, 7.264087, 17.434909], [4.796239, 5.270936, 18.418225], [7.972946, 8.251177, 0.931736], [6.371575, 6.284738, 1.954994], [6.200393, 9.431773, 3.130261], [8.342241, 7.140004, 4.167093], [6.696067, 5.271406, 13.32893], [7.120226, 8.199562, 12.144839], [5.436105, 6.200206, 11.230639], [8.603803, 9.20504, 10.224946], [7.021241, 7.184757, 9.242277], [5.447196, 5.199455, 8.260142], [8.60282, 8.172647, 7.280701], [7.01899, 6.171578, 6.256268], [7.112553, 9.11709, 5.53657], [7.857108, 3.259993, 14.51734], [0.067524, 1.267717, 15.422522], [0.066671, 4.288477, 16.445189], [7.948526, 2.288621, 17.414613], [6.372142, 0.30552, 18.400321], [0.072319, 3.276796, 0.973665], [8.016242, 1.401378, 1.921611], [7.860308, 4.328223, 2.909212], [0.414907, 2.198957, 4.111534], [8.273103, 0.284124, 13.326289], [8.695818, 3.213143, 12.136834], [7.017004, 1.220746, 11.229337], [0.724002, 4.216556, 10.215896], [8.596574, 2.208996, 9.214187], [7.020032, 0.235155, 8.276707], [0.720665, 3.196272, 7.232795], [8.592254, 1.224713, 6.228091], [8.687313, 4.22392, 5.320663], [-0.020925, 8.233654, 14.536892], [1.642324, 6.244876, 15.416571], [1.637769, 9.262539, 16.445729], [0.062635, 7.26489, 17.461474], [7.942163, 5.276528, 18.41622], [1.643405, 8.25378, 0.976052], [0.078118, 6.27903, 1.985111], [0.047836, 9.268451, 2.87061], [1.979441, 7.167542, 4.125294], [0.393755, 5.269252, 13.33282], [0.818585, 8.200702, 12.149272], [8.591874, 6.198326, 11.226672], [2.297206, 9.205998, 10.221797], [0.726047, 7.186538, 9.236796], [8.600247, 5.205495, 8.248407], [2.283504, 8.183054, 7.248951], [0.719161, 6.200948, 6.237279], [0.782166, 9.19083, 5.309313]]}, "relaxed_by_dft_angstrom": {"symbols": ["Mo", "Mo", "Mo", "Mo", "Mo", "Mo", "Mo", "Mo", "Mo", "Mo", "Mo", "Mo", "Mo", "Mo", "Mo", "Mo", "Mo", "Mo", "Mo", "Mo", "Mo", "Mo", "Mo", "Mo", "Mo", "Mo", "Mo", "Mo", "Mo", "Mo", "Mo", "Mo", "Mo", "Mo", "Mo", "Mo", "Mo", "Mo", "Mo", "Mo", "Mo", "Mo", "Mo", "Mo", "Mo", "Mo", "Mo", "Mo", "Mo", "Mo", "Mo", "Mo", "Mo", "Mo", "Mo", "Mo", "Mo", "Mo", "Mo", "Mo", "Mo", "Sr", "Mo", "Mo", "Mo", "Mo", "Mo", "Mo", "Mo", "Mo", "Mo", "Mo", "Mo", "Mo", "Mo", "Mo", "Mo", "Mo", "Mo", "Mo", "Mo", "Mo", "Mo", "Mo", "Mo", "Mo", "Mo", "Mo", "Mo", "Mo", "Mo", "Mo", "Mo", "Mo", "Mo", "Mo", "Mo", "Mo", "Mo", "Mo", "Mo", "Mo", "Mo", "Mo", "Mo", "Mo", "Mo", "Mo"], "cell": [[9.4533, 0.0, 0.0], [0.0, 9.964653, 0.0], [0.0, 0.0, 18.447028]], "positions": [[1.554927, 3.257881, 14.523196], [3.221867, 1.274315, 15.421577], [3.215877, 4.291986, 16.442633], [1.649456, 2.279632, 17.431989], [0.079388, 0.306885, 18.396789], [3.222743, 3.280779, 0.967388], [1.666599, 1.314518, 1.962079], [1.559949, 4.278249, 2.913479], [3.580419, 2.174837, 4.103799], [1.961328, 0.29168, 13.322198], [2.387197, 3.221716, 12.14214], [0.705273, 1.213503, 11.216336], [3.867562, 4.216005, 10.222969], [2.286417, 2.201742, 9.212118], [0.70891, 0.228371, 8.238737], [3.859131, 3.185066, 7.246927], [2.278252, 1.214197, 6.209907], [2.383125, 4.20752, 5.303616], [3.130943, 8.243524, 14.537681], [4.79851, 6.254821, 15.436588], [4.792372, 9.278372, 16.420117], [3.227726, 7.264453, 17.452313], [1.650228, 5.301831, 18.412276], [4.761531, 8.253108, 0.916069], [3.238285, 6.279583, 1.985718], [3.043427, 9.260454, 2.941305], [5.106065, 6.948344, 4.232982], [3.530982, 5.281321, 13.334101], [3.970871, 8.195983, 12.157203], [2.280111, 6.192904, 11.213182], [5.444382, 9.206592, 10.233549], [3.85953, 7.190225, 9.239784], [2.283009, 5.196929, 8.249946], [5.426965, 8.168316, 7.290648], [3.85237, 6.187462, 6.282633], [3.878442, 9.127253, 5.364367], [4.701507, 3.268403, 14.510582], [6.374808, 1.274428, 15.422995], [6.369927, 4.288032, 16.431766], [4.800219, 2.290267, 17.401173], [3.219399, 0.302061, 18.402022], [6.378474, 3.299586, 0.955206], [4.757071, 1.405076, 1.865634], [4.723114, 4.283659, 2.912294], [6.74315, 2.355307, 4.118302], [5.111459, 0.29394, 13.32262], [5.537864, 3.218681, 12.136004], [3.85283, 1.214748, 11.22184], [7.0235, 4.213354, 10.222537], [5.437876, 2.203045, 9.215979], [3.860122, 0.226594, 8.249074], [7.021211, 3.180492, 7.252362], [5.420802, 1.226186, 6.221011], [5.505226, 4.209893, 5.345687], [6.278148, 8.242136, 14.518696], [7.946309, 6.256965, 15.436024], [7.939129, 9.279428, 16.42367], [6.376505, 7.26739, 17.432359], [4.804046, 5.273845, 18.416644], [7.974317, 8.259389, 0.927573], [6.384444, 6.298006, 1.945509], [6.25316, 9.426145, 3.138595], [8.372803, 7.125015, 4.170277], [6.687251, 5.27109, 13.329298], [7.123774, 8.195535, 12.148248], [5.430299, 6.196566, 11.227895], [8.600678, 9.197193, 10.227886], [7.014168, 7.182166, 9.238006], [5.442091, 5.198001, 8.262824], [8.59138, 8.167989, 7.272362], [7.009936, 6.164991, 6.259761], [7.060956, 9.118656, 5.535154], [7.857588, 3.265582, 14.515004], [0.074339, 1.272617, 15.418503], [0.068763, 4.289313, 16.446494], [7.95218, 2.291236, 17.414495], [6.382922, 0.304772, 18.402806], [0.07454, 3.280318, 0.972376], [8.035842, 1.401623, 1.913291], [7.856996, 4.34744, 2.910446], [0.417467, 2.205868, 4.112546], [8.268245, 0.284403, 13.324991], [8.692086, 3.210116, 12.133672], [7.007867, 1.216187, 11.229995], [0.718644, 4.212602, 10.215334], [8.589181, 2.200994, 9.21141], [7.012179, 0.231699, 8.276934], [0.714501, 3.187444, 7.226191], [8.578811, 1.209309, 6.205457], [8.669956, 4.220878, 5.320908], [-0.021519, 8.238549, 14.537483], [1.647235, 6.253368, 15.409308], [1.640926, 9.267291, 16.44605], [0.070534, 7.266008, 17.455194], [7.946951, 5.279955, 18.412098], [1.651715, 8.259801, 0.972895], [0.088014, 6.285855, 1.975589], [0.068806, 9.268873, 2.870695], [1.996552, 7.16294, 4.131908], [0.381115, 5.263807, 13.332177], [0.821838, 8.19501, 12.156536], [8.584801, 6.189447, 11.223211], [2.293851, 9.200213, 10.229965], [0.717031, 7.18318, 9.236091], [8.593003, 5.199244, 8.247321], [2.274454, 8.182107, 7.258345], [0.715814, 6.191816, 6.23897], [0.768421, 9.18433, 5.311233]]}}, {"cell": "clean Σ5(210) tilt boundary", "k_mesh": [4, 5, 2], "energy_eV": -417259.3642981963, "stress_GPa": [[2.1112, -0.0, -0.0], [-0.0, 2.8849, 0.6803], [-0.0, 0.6803, 0.0646]], "total_site_moment_bohr_magnetons": 0.0, "start_made_by": "relaxation in the learned potential PET-OMat", "start_angstrom": {"symbols": ["Mo", "Mo", "Mo", "Mo", "Mo", "Mo", "Mo", "Mo", "Mo", "Mo", "Mo", "Mo", "Mo", "Mo", "Mo", "Mo", "Mo", "Mo", "Mo", "Mo", "Mo", "Mo", "Mo", "Mo", "Mo", "Mo", "Mo", "Mo", "Mo", "Mo", "Mo", "Mo", "Mo", "Mo", "Mo", "Mo", "Mo", "Mo", "Mo", "Mo", "Mo", "Mo", "Mo", "Mo", "Mo", "Mo", "Mo", "Mo", "Mo", "Mo", "Mo", "Mo", "Mo", "Mo", "Mo", "Mo", "Mo", "Mo", "Mo", "Mo", "Mo", "Mo", "Mo", "Mo", "Mo", "Mo", "Mo", "Mo", "Mo", "Mo", "Mo", "Mo", "Mo", "Mo", "Mo", "Mo", "Mo", "Mo", "Mo", "Mo", "Mo", "Mo", "Mo", "Mo"], "cell": [[9.4533, 0.0, 0.0], [0.0, 7.046074, -0.0], [0.0, -3.053299, 20.233088]], "positions": [[2.997783, 3.640136, 15.778866], [1.420515, 1.489416, 16.31053], [2.972782, -0.55738, 17.06934], [1.408091, 4.330616, 17.81642], [2.986838, 2.212335, 18.487894], [1.411616, 0.116367, 19.184777], [2.984653, -1.9943, 19.892651], [1.409103, 5.977842, 0.371061], [2.987166, 3.867176, 1.078935], [1.411288, 1.771207, 1.775817], [2.983641, -0.347074, 2.447291], [1.397232, 4.540922, 3.194372], [2.996065, 2.494126, 3.953182], [1.422233, 0.343406, 4.484846], [1.345103, -1.209489, 15.034734], [1.476311, 3.193314, 13.77445], [9.368434, 0.974636, 13.608447], [1.586668, -1.137845, 12.573951], [9.403434, 3.758377, 11.776877], [1.529087, 1.619054, 11.233586], [9.423526, -0.430827, 10.546249], [1.545776, 4.414369, 9.717463], [9.406837, 2.364488, 9.030125], [1.525684, 0.225165, 8.486834], [0.011118, 5.121387, 7.689761], [1.490684, 3.008906, 6.655264], [9.354061, 0.790228, 6.489261], [2.920653, 5.193031, 5.228978], [6.148883, 3.640136, 15.778866], [4.571615, 1.489416, 16.31053], [6.123882, -0.55738, 17.06934], [4.559191, 4.330616, 17.81642], [6.137938, 2.212335, 18.487894], [4.562716, 0.116367, 19.184777], [6.135753, -1.9943, 19.892651], [4.560203, 5.977842, 0.371061], [6.138266, 3.867176, 1.078935], [4.562388, 1.771207, 1.775817], [6.134741, -0.347074, 2.447291], [4.548332, 4.540922, 3.194372], [6.147165, 2.494126, 3.953182], [4.573333, 0.343406, 4.484846], [4.496203, -1.209489, 15.034734], [4.627411, 3.193314, 13.77445], [3.066234, 0.974636, 13.608447], [4.737768, -1.137845, 12.573951], [3.101234, 3.758377, 11.776877], [4.680187, 1.619054, 11.233586], [3.121326, -0.430827, 10.546249], [4.696876, 4.414369, 9.717463], [3.104637, 2.364488, 9.030125], [4.676784, 0.225165, 8.486834], [3.162218, 5.121387, 7.689761], [4.641784, 3.008906, 6.655264], [3.051861, 0.790228, 6.489261], [6.071753, 5.193031, 5.228978], [9.299983, 3.640136, 15.778866], [7.722715, 1.489416, 16.31053], [9.274982, -0.55738, 17.06934], [7.710291, 4.330616, 17.81642], [9.289038, 2.212335, 18.487894], [7.713816, 0.116367, 19.184777], [9.286853, -1.9943, 19.892651], [7.711303, 5.977842, 0.371061], [9.289366, 3.867176, 1.078935], [7.713488, 1.771207, 1.775817], [9.285841, -0.347074, 2.447291], [7.699432, 4.540922, 3.194372], [9.298265, 2.494126, 3.953182], [7.724433, 0.343406, 4.484846], [7.647303, -1.209489, 15.034734], [7.778511, 3.193314, 13.77445], [6.217334, 0.974636, 13.608447], [7.888868, -1.137845, 12.573951], [6.252334, 3.758377, 11.776877], [7.831287, 1.619054, 11.233586], [6.272426, -0.430827, 10.546249], [7.847976, 4.414369, 9.717463], [6.255737, 2.364488, 9.030125], [7.827884, 0.225165, 8.486834], [6.313318, 5.121387, 7.689761], [7.792884, 3.008906, 6.655264], [6.202961, 0.790228, 6.489261], [9.222853, 5.193031, 5.228978]]}, "relaxed_by_dft_angstrom": {"symbols": ["Mo", "Mo", "Mo", "Mo", "Mo", "Mo", "Mo", "Mo", "Mo", "Mo", "Mo", "Mo", "Mo", "Mo", "Mo", "Mo", "Mo", "Mo", "Mo", "Mo", "Mo", "Mo", "Mo", "Mo", "Mo", "Mo", "Mo", "Mo", "Mo", "Mo", "Mo", "Mo", "Mo", "Mo", "Mo", "Mo", "Mo", "Mo", "Mo", "Mo", "Mo", "Mo", "Mo", "Mo", "Mo", "Mo", "Mo", "Mo", "Mo", "Mo", "Mo", "Mo", "Mo", "Mo", "Mo", "Mo", "Mo", "Mo", "Mo", "Mo", "Mo", "Mo", "Mo", "Mo", "Mo", "Mo", "Mo", "Mo", "Mo", "Mo", "Mo", "Mo", "Mo", "Mo", "Mo", "Mo", "Mo", "Mo", "Mo", "Mo", "Mo", "Mo", "Mo", "Mo"], "cell": [[9.4533, 0.0, 0.0], [0.0, 7.046074, 0.0], [0.0, -3.053299, 20.233088]], "positions": [[2.954539, 3.603822, 15.80185], [1.395892, 1.450351, 16.31299], [2.915157, -0.58458, 17.067866], [1.364966, 4.325785, 17.814678], [2.950247, 2.198098, 18.488725], [1.375812, 0.106427, 19.184645], [2.944017, -1.994581, 19.902513], [1.368467, 5.978123, 0.361198], [2.951362, 3.877115, 1.079066], [1.374697, 1.785444, 1.774987], [2.940516, -0.342243, 2.449033], [1.339607, 4.568123, 3.195846], [2.971442, 2.533191, 3.950722], [1.378989, 0.37972, 4.461862], [1.226199, -1.214053, 15.004457], [1.498674, 3.257589, 13.785637], [9.393061, 1.011698, 13.588055], [1.709827, -1.13447, 12.574357], [9.481789, 3.753177, 11.771745], [1.596245, 1.622353, 11.228971], [9.508416, -0.436899, 10.548384], [1.630666, 4.420441, 9.715327], [9.473995, 2.361189, 9.034741], [1.604039, 0.230365, 8.491966], [0.134277, 5.118012, 7.689355], [1.515311, 2.971844, 6.675657], [9.376424, 0.725953, 6.478075], [2.801749, 5.197595, 5.259254], [6.105639, 3.603822, 15.80185], [4.546992, 1.450351, 16.31299], [6.066257, -0.58458, 17.067866], [4.516066, 4.325785, 17.814678], [6.101347, 2.198098, 18.488725], [4.526912, 0.106427, 19.184645], [6.095117, -1.994581, 19.902513], [4.519567, 5.978123, 0.361198], [6.102462, 3.877115, 1.079066], [4.525797, 1.785444, 1.774987], [6.091616, -0.342243, 2.449033], [4.490707, 4.568123, 3.195846], [6.122542, 2.533191, 3.950722], [4.530089, 0.37972, 4.461862], [4.377299, -1.214053, 15.004457], [4.649774, 3.257589, 13.785637], [3.090861, 1.011698, 13.588055], [4.860927, -1.13447, 12.574357], [3.179589, 3.753177, 11.771745], [4.747345, 1.622353, 11.228971], [3.206216, -0.436899, 10.548384], [4.781766, 4.420441, 9.715327], [3.171795, 2.361189, 9.034741], [4.755139, 0.230365, 8.491966], [3.285377, 5.118012, 7.689355], [4.666411, 2.971844, 6.675657], [3.074224, 0.725953, 6.478075], [5.952849, 5.197595, 5.259254], [9.256739, 3.603822, 15.80185], [7.698092, 1.450351, 16.31299], [9.217357, -0.58458, 17.067866], [7.667166, 4.325785, 17.814678], [9.252447, 2.198098, 18.488725], [7.678012, 0.106427, 19.184645], [9.246217, -1.994581, 19.902513], [7.670667, 5.978123, 0.361198], [9.253562, 3.877115, 1.079066], [7.676897, 1.785444, 1.774987], [9.242716, -0.342243, 2.449033], [7.641807, 4.568123, 3.195846], [9.273642, 2.533191, 3.950722], [7.681189, 0.37972, 4.461862], [7.528399, -1.214053, 15.004457], [7.800874, 3.257589, 13.785637], [6.241961, 1.011698, 13.588055], [8.012027, -1.13447, 12.574357], [6.330689, 3.753177, 11.771745], [7.898445, 1.622353, 11.228971], [6.357316, -0.436899, 10.548384], [7.932866, 4.420441, 9.715327], [6.322895, 2.361189, 9.034741], [7.906239, 0.230365, 8.491966], [6.436477, 5.118012, 7.689355], [7.817511, 2.971844, 6.675657], [6.225324, 0.725953, 6.478075], [9.103949, 5.197595, 5.259254]]}}, {"cell": "Σ5(210) tilt boundary with one Sr", "site": "in place of one Mo, 0.3 Å from site 2, 16 neighbours at 2.97–3.62 Å and the next at 4.60", "energy_from_the_grain_eV": -2.639, "k_mesh": [4, 5, 2], "energy_eV": -415844.5435405093, "stress_GPa": [[-0.2664, -0.0012, 0.5605], [-0.0012, 0.5205, 0.4953], [0.5605, 0.4953, -3.0406]], "total_site_moment_bohr_magnetons": 0.0, "start_made_by": "relaxation in the learned potential PET-OMat", "start_angstrom": {"symbols": ["Mo", "Mo", "Mo", "Mo", "Mo", "Mo", "Mo", "Mo", "Mo", "Mo", "Mo", "Mo", "Mo", "Mo", "Mo", "Mo", "Mo", "Mo", "Mo", "Mo", "Mo", "Mo", "Mo", "Mo", "Mo", "Mo", "Mo", "Mo", "Mo", "Mo", "Mo", "Mo", "Mo", "Mo", "Mo", "Mo", "Mo", "Mo", "Mo", "Mo", "Mo", "Mo", "Mo", "Mo", "Mo", "Mo", "Mo", "Mo", "Mo", "Mo", "Mo", "Mo", "Mo", "Sr", "Mo", "Mo", "Mo", "Mo", "Mo", "Mo", "Mo", "Mo", "Mo", "Mo", "Mo", "Mo", "Mo", "Mo", "Mo", "Mo", "Mo", "Mo", "Mo", "Mo", "Mo", "Mo", "Mo", "Mo", "Mo", "Mo", "Mo", "Mo", "Mo", "Mo"], "cell": [[9.4533, 0.0, 0.0], [0.0, 7.046074, 0.0], [0.0, -3.053299, 20.233088]], "positions": [[2.976476, 3.625508, 15.804016], [1.418931, 1.470427, 16.313619], [2.954884, -0.561013, 17.064541], [1.397583, 4.349517, 17.804808], [2.983858, 2.220423, 18.47311], [1.410881, 0.128117, 19.164062], [2.981368, -1.973375, 19.886603], [1.408708, 6.011052, 0.32294], [2.995582, 3.900245, 1.033731], [1.419031, 1.815088, 1.752244], [2.983761, -0.343516, 2.418262], [1.38243, 4.610475, 3.094802], [2.960172, 2.530245, 3.837773], [1.399384, 0.425347, 4.433415], [1.303489, -1.213901, 15.021165], [1.484108, 3.234707, 13.80801], [9.368657, 0.996657, 13.664437], [1.619717, -1.156214, 12.598342], [9.434054, 3.725329, 11.81094], [1.546833, 1.602039, 11.261733], [9.445345, -0.46759, 10.580969], [1.558336, 4.394298, 9.778896], [9.42056, 2.326065, 9.078947], [1.548718, 0.196538, 8.531585], [0.028971, 5.065803, 7.682262], [1.44452, 2.909684, 6.820741], [9.366461, 0.632971, 6.490162], [2.578615, 5.244483, 5.247693], [6.12634, 3.625905, 15.803685], [4.569984, 1.468748, 16.314473], [6.10525, -0.560781, 17.063221], [4.549744, 4.343363, 17.810507], [6.134264, 2.220431, 18.473057], [4.561002, 0.126078, 19.169558], [6.129676, -1.97287, 19.885474], [4.557105, 5.99555, 0.346977], [6.129343, 3.900232, 1.03393], [4.562962, 1.79646, 1.757575], [6.131365, -0.342366, 2.415818], [4.542829, 4.588277, 3.206678], [6.203119, 2.528572, 3.835904], [4.562684, 0.3251, 4.436256], [4.444978, -1.20962, 15.026377], [4.634772, 3.243024, 13.81336], [3.06657, 1.000458, 13.631231], [4.777194, -1.156891, 12.601097], [3.1329, 3.737659, 11.82102], [4.695262, 1.601191, 11.279519], [3.142821, -0.456372, 10.613683], [4.715149, 4.410692, 9.771197], [3.089409, 2.316612, 9.11355], [4.703311, 0.221561, 8.543923], [3.060667, 5.175612, 7.814535], [4.640249, 3.117975, 6.445816], [3.055053, 0.588492, 6.484084], [6.379392, 5.251646, 5.234681], [9.278076, 3.628627, 15.800501], [7.720822, 1.470792, 16.313332], [9.256484, -0.557575, 17.052994], [7.701873, 4.349703, 17.804303], [9.285731, 2.220309, 18.471059], [7.711371, 0.12805, 19.163371], [9.28236, -1.969269, 19.875533], [7.705758, 6.011329, 0.322209], [9.289539, 3.899842, 1.041911], [7.707286, 1.814802, 1.750634], [9.284871, -0.306977, 2.415416], [7.706386, 4.609771, 3.091766], [9.308389, 2.583979, 3.956199], [7.727164, 0.428513, 4.432229], [7.590328, -1.21311, 15.019905], [7.787129, 3.235058, 13.807529], [6.217406, 1.000432, 13.630853], [7.93351, -1.155613, 12.598024], [6.282113, 3.737241, 11.820053], [7.843911, 1.602382, 11.26184], [6.295525, -0.456837, 10.612512], [7.871302, 4.394336, 9.777532], [6.298602, 2.31656, 9.11148], [7.858959, 0.195587, 8.531754], [6.444118, 5.172686, 7.807661], [7.840655, 2.909597, 6.822884], [6.223966, 0.586841, 6.485187], [9.202731, 5.153193, 5.25212]]}, "relaxed_by_dft_angstrom": {"symbols": ["Mo", "Mo", "Mo", "Mo", "Mo", "Mo", "Mo", "Mo", "Mo", "Mo", "Mo", "Mo", "Mo", "Mo", "Mo", "Mo", "Mo", "Mo", "Mo", "Mo", "Mo", "Mo", "Mo", "Mo", "Mo", "Mo", "Mo", "Mo", "Mo", "Mo", "Mo", "Mo", "Mo", "Mo", "Mo", "Mo", "Mo", "Mo", "Mo", "Mo", "Mo", "Mo", "Mo", "Mo", "Mo", "Mo", "Mo", "Mo", "Mo", "Mo", "Mo", "Mo", "Mo", "Sr", "Mo", "Mo", "Mo", "Mo", "Mo", "Mo", "Mo", "Mo", "Mo", "Mo", "Mo", "Mo", "Mo", "Mo", "Mo", "Mo", "Mo", "Mo", "Mo", "Mo", "Mo", "Mo", "Mo", "Mo", "Mo", "Mo", "Mo", "Mo", "Mo", "Mo"], "cell": [[9.4533, 0.0, 0.0], [0.0, 7.046074, 0.0], [0.0, -3.053299, 20.233088]], "positions": [[2.954038, 3.635224, 15.795413], [1.392563, 1.480705, 16.311272], [2.920104, -0.558666, 17.056349], [1.368565, 4.348022, 17.799036], [2.959514, 2.221093, 18.467666], [1.391305, 0.126824, 19.159996], [2.961474, -1.982889, 19.881458], [1.390166, 6.00424, 0.319693], [2.976223, 3.887403, 1.025357], [1.404141, 1.802153, 1.745951], [2.977114, -0.355313, 2.425825], [1.386859, 4.589351, 3.080695], [2.948484, 2.513978, 3.84307], [1.397433, 0.392594, 4.435437], [1.23876, -1.20859, 15.021901], [1.483914, 3.226138, 13.804497], [9.380139, 0.994048, 13.678795], [1.698147, -1.155397, 12.613816], [9.459759, 3.728344, 11.814065], [1.573767, 1.597154, 11.272082], [9.485188, -0.463058, 10.59764], [1.586914, 4.390583, 9.797737], [9.446262, 2.328361, 9.08251], [1.56235, 0.195766, 8.541751], [0.064451, 5.082126, 7.715835], [1.475146, 2.928231, 6.85228], [9.367168, 0.699873, 6.49533], [2.543427, 5.221665, 5.249249], [6.10355, 3.634977, 15.795319], [4.541564, 1.477002, 16.308649], [6.070657, -0.557431, 17.055116], [4.520442, 4.341305, 17.805829], [6.107402, 2.220948, 18.466112], [4.536979, 0.121833, 19.166921], [6.109526, -1.979453, 19.873635], [4.536542, 5.991824, 0.341704], [6.107609, 3.889313, 1.01959], [4.545415, 1.78025, 1.755942], [6.123793, -0.349579, 2.405054], [4.536666, 4.565325, 3.191054], [6.199177, 2.502315, 3.818164], [4.567857, 0.300398, 4.460236], [4.391733, -1.204475, 15.028767], [4.633754, 3.236969, 13.807916], [3.081275, 0.998671, 13.667202], [4.853534, -1.151524, 12.615564], [3.160555, 3.738247, 11.822873], [4.723453, 1.599087, 11.284435], [3.184434, -0.449336, 10.62631], [4.743928, 4.418379, 9.769466], [3.115197, 2.318977, 9.124292], [4.713274, 0.227188, 8.533172], [3.034195, 5.212537, 7.849479], [4.656696, 3.17382, 6.43193], [3.045874, 0.633713, 6.474858], [6.463031, 5.262104, 5.156746], [9.253979, 3.637064, 15.794019], [7.694703, 1.481466, 16.309097], [9.221985, -0.550573, 17.04648], [7.673132, 4.348343, 17.796985], [9.261429, 2.220104, 18.464855], [7.687897, 0.127279, 19.156825], [9.263483, -1.973225, 19.864527], [7.685955, 6.006453, 0.313357], [9.272466, 3.890286, 1.032731], [7.690254, 1.800205, 1.738477], [9.277537, -0.3161, 2.406738], [7.710396, 4.582934, 3.060227], [9.305676, 2.587983, 3.96099], [7.735787, 0.40322, 4.431196], [7.543819, -1.20533, 15.023791], [7.781872, 3.234711, 13.800601], [6.226006, 0.995121, 13.658833], [8.000703, -1.154514, 12.616425], [6.305456, 3.735888, 11.813544], [7.87067, 1.591994, 11.272111], [6.335685, -0.458928, 10.615916], [7.895032, 4.390236, 9.795496], [6.324519, 2.316851, 9.11006], [7.87583, 0.179153, 8.537931], [6.473192, 5.183047, 7.796744], [7.871108, 2.933256, 6.854692], [6.23413, 0.610849, 6.489405], [9.207004, 5.153278, 5.25469]]}}, {"cell": "Σ5(210) tilt boundary with one Sr", "site": "in place of one Mo, 0.2 Å from site 3, 12 neighbours at 2.59–3.46 Å and the next at 3.67", "energy_from_the_grain_eV": -2.591, "k_mesh": [4, 5, 2], "energy_eV": -415844.43669768143, "stress_GPa": [[0.3655, -0.05, 0.6636], [-0.05, 0.3119, 1.1691], [0.6636, 1.1691, -3.7087]], "total_site_moment_bohr_magnetons": 0.0, "start_made_by": "relaxation in the learned potential PET-OMat", "start_angstrom": {"symbols": ["Mo", "Mo", "Mo", "Mo", "Mo", "Mo", "Mo", "Mo", "Mo", "Mo", "Mo", "Mo", "Mo", "Mo", "Mo", "Mo", "Mo", "Mo", "Mo", "Mo", "Mo", "Mo", "Mo", "Mo", "Mo", "Mo", "Mo", "Mo", "Mo", "Mo", "Mo", "Mo", "Mo", "Mo", "Mo", "Mo", "Mo", "Mo", "Mo", "Mo", "Mo", "Mo", "Mo", "Mo", "Mo", "Mo", "Mo", "Mo", "Mo", "Mo", "Mo", "Mo", "Mo", "Mo", "Mo", "Sr", "Mo", "Mo", "Mo", "Mo", "Mo", "Mo", "Mo", "Mo", "Mo", "Mo", "Mo", "Mo", "Mo", "Mo", "Mo", "Mo", "Mo", "Mo", "Mo", "Mo", "Mo", "Mo", "Mo", "Mo", "Mo", "Mo", "Mo", "Mo"], "cell": [[9.4533, 0.0, 0.0], [0.0, 7.046074, 0.0], [0.0, -3.053299, 20.233088]], "positions": [[2.975527, 3.682431, 15.783873], [1.418264, 1.518059, 16.309223], [2.951351, -0.501243, 17.042635], [1.397634, 4.407473, 17.789326], [2.979447, 2.286157, 18.468428], [1.40935, 0.193073, 19.139543], [2.977175, -1.892197, 19.865037], [1.404667, 6.090616, 0.303513], [2.99245, 3.973556, 1.044705], [1.410853, 1.895968, 1.743672], [2.978216, -0.234687, 2.404775], [1.391086, 4.702146, 3.054597], [3.024442, 2.635071, 3.970047], [1.411007, 0.516315, 4.413985], [1.294232, -1.200871, 15.008373], [1.484264, 3.163398, 13.808166], [9.363462, 0.905133, 13.567765], [1.629996, -1.248612, 12.574419], [9.455156, 3.6331, 11.811917], [1.545912, 1.499984, 11.253261], [9.453922, -0.557275, 10.560682], [1.567319, 4.295609, 9.743793], [9.429129, 2.217529, 9.073818], [1.554794, 0.089215, 8.483501], [-0.002443, 4.982393, 7.693808], [1.489796, 2.884546, 6.758124], [9.345645, 0.575543, 6.470348], [2.667861, 5.180869, 5.229374], [6.125992, 3.686625, 15.773645], [4.565254, 1.522135, 16.319935], [6.106036, -0.50281, 17.046824], [4.546658, 4.409995, 17.780809], [6.13329, 2.295053, 18.456739], [4.560114, 0.199322, 19.145707], [6.130023, -1.903662, 19.864358], [4.5554, 6.08912, 0.303177], [6.13675, 3.979315, 0.995864], [4.563561, 1.882103, 1.708613], [6.131845, -0.265356, 2.39801], [4.503823, 4.677677, 3.05482], [6.156059, 2.587726, 3.774808], [4.527318, 0.542146, 4.386575], [4.454907, -1.190543, 14.998443], [4.619138, 3.175107, 13.816281], [3.067555, 0.904933, 13.568555], [4.764105, -1.253784, 12.572113], [3.115752, 3.632982, 11.812099], [4.693396, 1.498159, 11.291173], [3.14288, -0.557312, 10.562064], [4.704205, 4.302125, 9.814893], [3.116635, 2.216667, 9.076754], [4.71406, 0.1096, 8.511353], [3.21449, 4.984306, 7.707966], [4.561041, 2.839885, 6.916487], [3.089291, 0.580819, 6.470811], [6.040191, 5.185118, 5.477737], [9.276985, 3.680287, 15.784749], [7.722868, 1.520836, 16.318791], [9.260789, -0.501291, 17.044139], [7.701607, 4.409048, 17.781554], [9.287186, 2.285376, 18.46907], [7.710739, 0.19874, 19.145883], [9.282888, -1.892394, 19.865085], [7.707112, 6.088441, 0.303598], [9.281183, 3.972948, 1.045725], [7.711369, 1.880842, 1.708967], [9.284326, -0.234637, 2.404408], [7.725794, 4.675391, 3.055128], [9.288467, 2.633701, 3.972009], [7.746385, 0.53932, 4.390007], [7.593704, -1.191511, 15.000642], [7.801787, 3.176175, 13.816144], [6.212409, 0.935946, 14.008084], [7.951818, -1.25005, 12.573093], [6.285454, 3.630897, 11.851248], [7.854966, 1.499275, 11.290138], [6.299242, -0.540632, 10.622427], [7.883856, 4.30238, 9.813931], [6.272597, 2.207243, 9.164762], [7.849916, 0.11104, 8.512707], [6.335115, 4.994302, 8.029359], [7.875721, 2.8448, 6.911312], [6.219879, 0.892813, 6.48301], [9.416752, 5.184349, 5.214368]]}, "relaxed_by_dft_angstrom": {"symbols": ["Mo", "Mo", "Mo", "Mo", "Mo", "Mo", "Mo", "Mo", "Mo", "Mo", "Mo", "Mo", "Mo", "Mo", "Mo", "Mo", "Mo", "Mo", "Mo", "Mo", "Mo", "Mo", "Mo", "Mo", "Mo", "Mo", "Mo", "Mo", "Mo", "Mo", "Mo", "Mo", "Mo", "Mo", "Mo", "Mo", "Mo", "Mo", "Mo", "Mo", "Mo", "Mo", "Mo", "Mo", "Mo", "Mo", "Mo", "Mo", "Mo", "Mo", "Mo", "Mo", "Mo", "Mo", "Mo", "Sr", "Mo", "Mo", "Mo", "Mo", "Mo", "Mo", "Mo", "Mo", "Mo", "Mo", "Mo", "Mo", "Mo", "Mo", "Mo", "Mo", "Mo", "Mo", "Mo", "Mo", "Mo", "Mo", "Mo", "Mo", "Mo", "Mo", "Mo", "Mo"], "cell": [[9.4533, 0.0, 0.0], [0.0, 7.046074, 0.0], [0.0, -3.053299, 20.233088]], "positions": [[2.94271, 3.703268, 15.772245], [1.386604, 1.546468, 16.30403], [2.929289, -0.485503, 17.03497], [1.370658, 4.415463, 17.779247], [2.958218, 2.295578, 18.468145], [1.391094, 0.203229, 19.13675], [2.963588, -1.885663, 19.856561], [1.391462, 6.100685, 0.306965], [2.980814, 3.972953, 1.051806], [1.404743, 1.887915, 1.74338], [2.978165, -0.235337, 2.399839], [1.406484, 4.695628, 3.056816], [3.029333, 2.640797, 3.975175], [1.432772, 0.508024, 4.415112], [1.248546, -1.181493, 15.017959], [1.467709, 3.148165, 13.788904], [9.369463, 0.898253, 13.614792], [1.701482, -1.272488, 12.595043], [9.469578, 3.61302, 11.79562], [1.562981, 1.45948, 11.257652], [9.488122, -0.574258, 10.557148], [1.581087, 4.269111, 9.765457], [9.445794, 2.193018, 9.061076], [1.557782, 0.060531, 8.47606], [-0.000151, 4.974593, 7.686916], [1.513515, 2.917587, 6.770537], [9.366923, 0.612759, 6.457015], [2.695606, 5.217674, 5.253422], [6.098565, 3.726704, 15.754668], [4.53703, 1.552652, 16.315153], [6.080005, -0.480469, 17.038835], [4.51822, 4.416141, 17.772048], [6.107639, 2.310711, 18.449484], [4.542758, 0.206283, 19.146049], [6.116176, -1.896546, 19.849671], [4.541944, 6.097031, 0.304432], [6.125353, 3.982387, 0.991583], [4.557818, 1.879579, 1.707635], [6.13659, -0.261944, 2.395456], [4.516445, 4.676479, 3.050261], [6.154169, 2.586415, 3.769582], [4.550562, 0.542094, 4.39208], [4.39535, -1.184032, 15.010529], [4.601078, 3.15045, 13.801784], [3.071619, 0.89353, 13.608155], [4.851958, -1.281892, 12.605276], [3.1353, 3.608595, 11.798473], [4.707189, 1.460772, 11.287009], [3.17558, -0.576285, 10.571845], [4.720012, 4.282533, 9.821602], [3.13937, 2.188994, 9.083638], [4.726323, 0.07974, 8.493896], [3.174459, 4.973414, 7.752024], [4.584667, 2.857821, 6.92958], [3.106127, 0.640085, 6.467336], [6.043696, 5.220006, 5.477273], [9.249605, 3.706306, 15.767993], [7.686876, 1.55142, 16.3173], [9.229728, -0.481463, 17.03805], [7.676535, 4.415319, 17.776279], [9.261549, 2.29708, 18.468963], [7.687856, 0.206584, 19.145196], [9.271662, -1.886319, 19.855087], [7.693009, 6.095743, 0.304174], [9.270716, 3.974276, 1.054685], [7.701163, 1.875444, 1.708096], [9.290308, -0.235748, 2.394025], [7.723677, 4.669547, 3.054229], [9.300081, 2.625376, 3.968178], [7.769222, 0.524667, 4.399102], [7.568301, -1.189072, 15.024853], [7.786455, 3.134173, 13.803829], [6.204998, 0.915216, 14.026053], [8.022968, -1.272725, 12.589014], [6.302712, 3.596048, 11.844379], [7.877181, 1.461241, 11.281169], [6.335093, -0.566979, 10.636767], [7.896787, 4.275386, 9.81707], [6.291856, 2.181068, 9.169066], [7.843172, 0.078351, 8.493046], [6.318201, 4.980347, 8.038946], [7.899911, 2.885204, 6.904763], [6.252369, 0.998707, 6.460659], [9.418832, 5.208482, 5.172689]]}}, {"cell": "Σ5(210) tilt boundary with one Sr", "site": "in place of one Mo, 0.3 Å from site 4, 12 neighbours at 2.57–3.47 Å and the next at 3.72", "energy_from_the_grain_eV": -2.421, "k_mesh": [4, 5, 2], "energy_eV": -415844.24346491456, "stress_GPa": [[0.2561, -0.0323, 0.5299], [-0.0323, 0.1847, -0.6996], [0.5299, -0.6996, -3.9398]], "total_site_moment_bohr_magnetons": 0.0, "start_made_by": "relaxation in the learned potential PET-OMat", "start_angstrom": {"symbols": ["Mo", "Mo", "Mo", "Mo", "Mo", "Mo", "Mo", "Mo", "Mo", "Mo", "Mo", "Mo", "Mo", "Mo", "Mo", "Mo", "Mo", "Mo", "Mo", "Mo", "Mo", "Mo", "Mo", "Mo", "Sr", "Mo", "Mo", "Mo", "Mo", "Mo", "Mo", "Mo", "Mo", "Mo", "Mo", "Mo", "Mo", "Mo", "Mo", "Mo", "Mo", "Mo", "Mo", "Mo", "Mo", "Mo", "Mo", "Mo", "Mo", "Mo", "Mo", "Mo", "Mo", "Mo", "Mo", "Mo", "Mo", "Mo", "Mo", "Mo", "Mo", "Mo", "Mo", "Mo", "Mo", "Mo", "Mo", "Mo", "Mo", "Mo", "Mo", "Mo", "Mo", "Mo", "Mo", "Mo", "Mo", "Mo", "Mo", "Mo", "Mo", "Mo", "Mo", "Mo"], "cell": [[9.4533, 0.0, 0.0], [0.0, 7.046074, 0.0], [0.0, -3.053299, 20.233088]], "positions": [[2.995649, 3.57449, 15.841192], [1.435427, 1.416228, 16.314042], [2.977199, -0.637182, 17.098927], [1.414951, 4.270754, 17.832649], [2.99823, 2.13285, 18.487367], [1.425306, 0.038355, 19.180459], [2.996529, -2.076301, 19.907951], [1.421619, 5.895326, 0.345801], [3.007648, 3.788312, 1.057692], [1.426092, 1.681455, 1.751732], [2.993339, -0.438233, 2.445091], [1.418946, 4.472189, 3.130311], [3.020009, 2.410405, 3.913711], [1.404994, 0.265749, 4.476615], [1.337495, -1.206136, 15.048603], [1.485348, 3.343854, 13.835717], [9.360391, 1.084651, 13.617324], [1.585538, -1.021924, 12.641036], [9.414083, 3.879703, 11.874485], [1.525672, 1.731567, 11.313168], [9.420616, -0.325255, 10.6102], [1.569072, 4.549029, 9.869778], [9.402859, 2.451031, 9.19497], [1.571857, 0.429227, 8.579219], [0.00562, 5.169023, 7.508884], [1.604237, 2.959832, 6.081774], [9.358094, 1.000406, 6.490441], [2.883178, 5.117631, 5.28526], [6.135948, 3.57449, 15.841192], [4.584475, 1.412943, 16.318018], [6.125637, -0.637182, 17.098927], [4.565926, 4.270998, 17.837066], [6.146725, 2.13285, 18.487367], [4.573269, 0.041059, 19.189645], [6.140308, -2.076301, 19.907951], [4.568419, 5.890578, 0.358834], [6.138889, 3.788312, 1.057692], [4.572478, 1.682479, 1.762932], [6.138512, -0.438233, 2.445091], [4.551418, 4.468109, 3.19288], [6.148941, 2.410405, 3.913711], [4.565799, 0.256391, 4.486449], [4.490075, -1.202526, 15.039431], [4.631444, 3.329257, 13.838819], [3.059823, 1.089958, 13.623732], [4.73227, -1.030945, 12.622731], [3.108959, 3.85593, 11.817243], [4.676209, 1.735216, 11.272366], [3.124425, -0.316384, 10.605938], [4.693966, 4.540161, 9.809815], [3.080966, 2.474434, 9.045405], [4.687433, 0.378551, 8.551719], [3.282892, 5.21648, 7.788264], [4.633741, 3.041079, 6.811606], [3.045988, 0.69533, 6.490022], [6.096971, 5.117631, 5.28526], [9.292449, 3.573769, 15.845345], [7.733522, 1.416228, 16.314042], [9.278068, -0.632276, 17.097041], [7.7169, 4.270754, 17.832649], [9.299128, 2.132866, 18.484854], [7.721231, 0.038355, 19.180459], [9.295069, -2.074015, 19.887391], [7.715218, 5.895326, 0.345801], [9.299919, 3.788095, 1.035265], [7.718863, 1.681455, 1.751732], [9.292576, -0.426677, 2.400196], [7.683889, 4.472189, 3.130311], [9.311125, 2.392626, 3.834754], [7.726603, 0.265749, 4.476615], [7.642654, -1.206136, 15.048603], [7.777539, 3.343854, 13.835717], [6.207658, 1.089958, 13.623732], [7.879001, -1.021924, 12.641036], [6.265906, 3.85593, 11.817243], [7.826745, 1.731567, 11.313168], [6.263506, -0.316384, 10.605938], [7.818859, 4.549029, 9.869778], [6.271452, 2.474434, 9.045405], [7.803008, 0.429227, 8.579219], [6.181648, 5.21648, 7.788264], [7.663244, 2.959832, 6.081774], [6.2169, 0.69533, 6.490022], [9.216725, 5.12072, 4.966966]]}, "relaxed_by_dft_angstrom": {"symbols": ["Mo", "Mo", "Mo", "Mo", "Mo", "Mo", "Mo", "Mo", "Mo", "Mo", "Mo", "Mo", "Mo", "Mo", "Mo", "Mo", "Mo", "Mo", "Mo", "Mo", "Mo", "Mo", "Mo", "Mo", "Sr", "Mo", "Mo", "Mo", "Mo", "Mo", "Mo", "Mo", "Mo", "Mo", "Mo", "Mo", "Mo", "Mo", "Mo", "Mo", "Mo", "Mo", "Mo", "Mo", "Mo", "Mo", "Mo", "Mo", "Mo", "Mo", "Mo", "Mo", "Mo", "Mo", "Mo", "Mo", "Mo", "Mo", "Mo", "Mo", "Mo", "Mo", "Mo", "Mo", "Mo", "Mo", "Mo", "Mo", "Mo", "Mo", "Mo", "Mo", "Mo", "Mo", "Mo", "Mo", "Mo", "Mo", "Mo", "Mo", "Mo", "Mo", "Mo", "Mo"], "cell": [[9.4533, 0.0, 0.0], [0.0, 7.046074, 0.0], [0.0, -3.053299, 20.233088]], "positions": [[2.978171, 3.536393, 15.846195], [1.423039, 1.38218, 16.306508], [2.930945, -0.677012, 17.106725], [1.390809, 4.239666, 17.837392], [2.980634, 2.095564, 18.482778], [1.409982, 0.001211, 19.179501], [2.980352, -2.115936, 19.901993], [1.408023, 5.85874, 0.346385], [2.991827, 3.744039, 1.05537], [1.415073, 1.630765, 1.756439], [2.990327, -0.475123, 2.445391], [1.425822, 4.42237, 3.119811], [3.0057, 2.338017, 3.907375], [1.409775, 0.207537, 4.515851], [1.249761, -1.220727, 15.030689], [1.500555, 3.36463, 13.847767], [9.370564, 1.115377, 13.603433], [1.643678, -0.973668, 12.629089], [9.436621, 3.937263, 11.88247], [1.548429, 1.789787, 11.320253], [9.450368, -0.285016, 10.605136], [1.597218, 4.603772, 9.867102], [9.42356, 2.510417, 9.20259], [1.565096, 0.49119, 8.58364], [0.018837, 5.239135, 7.482501], [1.61062, 2.990027, 6.04714], [9.346816, 1.143246, 6.532112], [2.960153, 5.088036, 5.215161], [6.121008, 3.546378, 15.841637], [4.571681, 1.380786, 16.307535], [6.082459, -0.673253, 17.105113], [4.540381, 4.239394, 17.843278], [6.127618, 2.098374, 18.481471], [4.556049, 0.005783, 19.180724], [6.121193, -2.115783, 19.90426], [4.556743, 5.851035, 0.357979], [6.123123, 3.745614, 1.056314], [4.564998, 1.628614, 1.757087], [6.141397, -0.475573, 2.452306], [4.568727, 4.410676, 3.178477], [6.149925, 2.344614, 3.912882], [4.57912, 0.200754, 4.50601], [4.388717, -1.207921, 15.03259], [4.641148, 3.360975, 13.850904], [3.067896, 1.115096, 13.604729], [4.794884, -0.975813, 12.635536], [3.133613, 3.90808, 11.82048], [4.699313, 1.778265, 11.275962], [3.157736, -0.27407, 10.608711], [4.712443, 4.590097, 9.820245], [3.093969, 2.527154, 9.053169], [4.691438, 0.411735, 8.56243], [3.304898, 5.274147, 7.748182], [4.65201, 3.121501, 6.849185], [3.04086, 0.743038, 6.512636], [6.129703, 5.106147, 5.273827], [9.27615, 3.539464, 15.85235], [7.720099, 1.388822, 16.303344], [9.236168, -0.66717, 17.097835], [7.692725, 4.242131, 17.836948], [9.279735, 2.097208, 18.482527], [7.702843, 0.003604, 19.180939], [9.276515, -2.112456, 19.87872], [7.702302, 5.859715, 0.34815], [9.282675, 3.748875, 1.029521], [7.709427, 1.633362, 1.759019], [9.290369, -0.46226, 2.394922], [7.704315, 4.424408, 3.122405], [9.30182, 2.322463, 3.821808], [7.747822, 0.204651, 4.520668], [7.552454, -1.204527, 15.043925], [7.789575, 3.378635, 13.847888], [6.219813, 1.126309, 13.619173], [7.93917, -0.972781, 12.63762], [6.288602, 3.905443, 11.823347], [7.855768, 1.787258, 11.320875], [6.295064, -0.266589, 10.619211], [7.839776, 4.603198, 9.872231], [6.281817, 2.515326, 9.062959], [7.808006, 0.480304, 8.578706], [6.19622, 5.279101, 7.831168], [7.631477, 3.023241, 6.045456], [6.20443, 0.751324, 6.510212], [9.280366, 5.097687, 4.925442]]}}], "run_times": ["r²SCAN equation of state in the DFT code (1 atoms): 13 s on 16 vCPUs (Intel Xeon).", "vibrations with the learned potential PET-OMat (128 atoms): 84 s on 16 vCPUs (AMD EPYC).", "search for sites, and vibrations, with the learned potential PET-OMat, 4 runs (84 to 128 atoms): 85 to 241 s each on 16 vCPUs (AMD EPYC, Intel Xeon).", "r²SCAN relaxation, 9 runs (84 to 128 atoms): 46 to 1,087 s each on 16 vCPUs (AMD EPYC, Intel Xeon).", "search for the boundary's structure with the learned potential PET-OMat, 3 runs (84 to 108 atoms): 34 to 50 s each on 16 vCPUs (AMD EPYC).", "r²SCAN relaxation, 3 runs (96 atoms): 144 to 657 s each on 60 vCPUs (AMD EPYC)."]}